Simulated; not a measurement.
{"material": "Be on InAs(001)", "family": "semiconductors under one contact", "design": {"semiconductor": "InAs", "face": "(001)", "contact": "Be"}, "name": "Be on InAs(001)", "semiconductor": "InAs", "semiconductor_face": "(001)", "contact": "Be", "contact_structure": "hcp", "contact_space_group": "P6_3/mmc", "spin": "none, so any magnetic order is left out", "terminating_element": null, "segregated_element": null, "method": "Periodic cells of alternating semiconductor and contact, each with two interfaces and its own orientation of the contact, which takes the strain. The learned potential PET-MAD chose each cell's endings and arrangement. Our DFT code then relaxed all but the semiconductor's middle in r²SCAN (PAW, 480 eV). A barrier joins r²SCAN's Fermi level to the bulk's HSE06 band edges through the electrostatic potential in that middle, with spin–orbit coupling in the valence edge. It and the interface energy are means of the cell's two interfaces. The interface energy is against the bulk semiconductor and the strained contact, whose strain energy is the learned potential's, at the chemical potentials given, which are in the middle of any range that is left free, and against the pure element for any added atoms. That with no reservoir has each cell at the potentials that favour it least, of those that the two crystals allow. A relaxation has settled once its forces are under 0.12 eV/Å and the next step promises under 0.03 eV, or once they are under 0.35 eV/Å and two steps have gained under 0.03 eV.", "check_against_measurements": {"summary": "The calculated electron barriers were compared with 84 published values, for cleanly laid metals and a few silicides on 16 semiconductors, and their difference between two semiconductors under one contact was 0.42 eV off (root mean square), or 0.38 eV without two partly finished cases. Diamond, SiC, GaN and ZnO were then set aside, as their barriers had been 0.6 to 1.2 eV off in separate checks of changing the contact, and on the other eleven it was 0.30 eV off, against 0.58 eV for predicting none, with barriers that were 0.16 eV too low on average, and nearly 0.4 eV on ZnS, ZnTe and CdTe. The difference between two contacts on one III–V crystal was worse than predicting none, and so was that between two nitrides or other such compounds on Si or Ge. On Ge, counting a later comparison, six of the seven contacts that were calculated under 0.35 eV measure 0.49 to 0.60. The ordered alloys, InAs, GaSb, AlSb, AlP, BP, BAs, BeTe, CdSe, the polar faces of CdS, compound contacts on any of these but Si and Ge, hole barriers, interface energies and the effect of changing the face are unchecked.", "properties": {"electron barrier": {"bar": "missed, with an error in a change of 0.42 eV, against a bar of 0.40 and 1.50 for predicting no change, once two partly finished cases are counted", "least_change_taken_as_resolved": "0.45 eV"}}, "failed": {"a barrier's change between two contacts on one III–V crystal": "an error in a change of 0.22 eV, against a bar of 0.40 and 0.17 for predicting no change", "a barrier's change between two nitrides or other such compounds on Si or Ge": "an error in a change of 0.36 eV, against a bar of 0.40 and 0.26 for predicting no change"}}, "notes": ["arsenic's chemical potential is against its layers as r²SCAN relaxed them, which lie much further apart than in grey arsenic", "every interface is clean and at 0 K; the search lets the outer 3 to 4 Å of each crystal mix, which for a reactive metal can take up most or all of the contact, as that may be only 11 Å thick", "the search is short and can miss the lowest arrangement, and the barriers have no image lowering or band bending", "the k-mesh is shifted to leave out the zone's centre, so states at a band's very edge aren't sampled; a negative barrier means that the Fermi level lies in the band, and its size is rough", "VASP supplied the band edges' small steps from the k-mesh to the true extrema, and the spin–orbit shift"], "caution": "Some of these results are doubtful; see the notes after them.", "electron_barrier_eV": -0.59, "hole_barrier_eV": 0.84, "hse06_band_gap_eV": 0.25, "interface_energy_J_per_m2": 1.49, "interface_energy_with_no_reservoir_J_per_m2": 1.64, "values_are": "means over the cells", "cells_without_a_result": 0, "barrier_standard_error_eV": 0.07, "barrier_standard_error_is": "from the 0.14 eV by which such a contact's cells usually scatter", "chemical_potentials_against_the_elements_eV": {"In": -0.39, "As": -0.39, "Be": 0.0}, "cells": [{"contact_face": "(0001)", "contact_strains_percent": [2.0, -1.9], "area_angstrom2": 93.3, "formula": "As40Be168In45", "electron_barrier_eV": -0.6, "hole_barrier_eV": 0.84, "interface_energy_J_per_m2": 1.42, "k_mesh": [4, 2, 1], "largest_force_eV_per_angstrom": 0.034, "relaxation_settled": true, "thickest_mixed_layer_angstrom": 0.0, "contact_atoms": 168, "contact_atoms_over_3.6_angstrom_from_the_semiconductors": 127, "structure_from_the_learned_potential": {"lattice_angstrom": [[4.319, 4.319, 0.0], [-12.957, 8.638, 0.0], [-0.743, -2.249, 41.572]], "species": ["Be", "Be", "Be", "Be", "Be", "Be", "Be", "Be", "Be", "Be", "Be", "Be", "Be", "Be", "Be", "Be", "Be", "Be", "Be", "Be", "Be", "Be", "Be", "Be", "Be", "Be", "Be", "Be", "Be", "Be", "Be", "Be", "Be", "Be", "Be", "Be", "Be", "Be", "Be", "Be", "Be", "Be", "In", "In", "In", "In", "In", "As", "As", "As", "As", "As", "In", "In", "In", "In", "In", "As", "As", "As", "As", "As", "In", "In", "In", "In", "In", "As", "As", "As", "As", "As", "In", "In", "In", "In", "In", "As", "As", "As", "As", "As", "In", "In", "In", "In", "In", "As", "As", "As", "As", "As", "In", "In", "In", "In", "In", "As", "As", "As", "As", "As", "In", "In", "In", "In", "In", "As", "As", "As", "As", "As", "In", "In", "In", "In", "In", "As", "As", "As", "As", "As", "In", "In", "In", "In", "In", "Be", "Be", "Be", "Be", "Be", "Be", "Be", "Be", "Be", "Be", "Be", "Be", "Be", "Be", "Be", "Be", "Be", "Be", "Be", "Be", "Be", "Be", "Be", "Be", "Be", "Be", "Be", "Be", "Be", "Be", "Be", "Be", "Be", "Be", "Be", "Be", "Be", "Be", "Be", "Be", "Be", "Be", "Be", "Be", "Be", "Be", "Be", "Be", "Be", "Be", "Be", "Be", "Be", "Be", "Be", "Be", "Be", "Be", "Be", "Be", "Be", "Be", "Be", "Be", "Be", "Be", "Be", "Be", "Be", "Be", "Be", "Be", "Be", "Be", "Be", "Be", "Be", "Be", "Be", "Be", "Be", "Be", "Be", "Be", "Be", "Be", "Be", "Be", "Be", "Be", "Be", "Be", "Be", "Be", "Be", "Be", "Be", "Be", "Be", "Be", "Be", "Be", "Be", "Be", "Be", "Be", "Be", "Be", "Be", "Be", "Be", "Be", "Be", "Be", "Be", "Be", "Be", "Be", "Be", "Be", "Be", "Be", "Be", "Be", "Be", "Be"], "cartesian_positions_angstrom": [[-1.02, 7.477, -15.587], [-0.818, 3.572, -15.577], [-3.314, 7.263, -15.577], [-4.541, 9.111, -15.575], [-6.596, 4.975, -15.579], [-3.101, 3.36, -15.576], [-5.556, 7.056, -15.572], [-9.063, 8.698, -15.564], [-6.804, 8.878, -15.569], [3.697, 3.976, -15.563], [-7.844, 6.846, -15.568], [-2.066, 5.404, -15.572], [1.425, 3.766, -15.563], [-11.329, 8.479, -15.56], [-4.331, 5.213, -15.568], [-5.771, 10.959, -15.559], [-1.861, 1.508, -15.559], [-10.296, 10.554, -15.552], [-8.047, 10.757, -15.551], [0.194, 5.631, -15.554], [0.393, 1.718, -15.545], [-6.657, 6.275, -13.854], [-2.1, 6.741, -13.857], [-6.875, 10.161, -13.811], [-1.894, 2.86, -13.811], [-11.396, 9.77, -13.774], [2.624, 3.249, -13.769], [-3.367, 8.557, -13.759], [-5.392, 4.459, -13.761], [1.358, 5.07, -13.756], [-10.127, 7.948, -13.75], [-3.164, 4.665, -13.755], [-5.596, 8.353, -13.75], [-7.883, 8.133, -13.733], [-0.875, 4.883, -13.737], [-0.676, 0.964, -13.714], [-8.083, 12.052, -13.708], [-9.114, 9.99, -13.701], [0.354, 3.025, -13.694], [-8.906, 6.076, -13.693], [0.151, 6.938, -13.691], [-4.375, 6.505, -13.678], [-6.39, 10.874, -11.518], [-10.766, 10.775, -11.519], [-2.202, 2.046, -11.524], [-2.248, 6.413, -11.508], [-6.392, 6.544, -11.504], [-2.16, 8.633, -9.992], [-2.183, 4.238, -9.977], [-6.457, 8.7, -9.957], [-10.785, 8.662, -9.93], [2.146, 4.264, -9.935], [-4.34, 4.298, -8.403], [-4.297, 8.644, -8.395], [-0.037, 4.299, -8.396], [-8.612, 8.648, -8.386], [4.314, 4.315, -8.384], [-0.002, 2.151, -6.883], [-8.631, 6.482, -6.889], [-8.634, 10.798, -6.88], [-0.004, 6.462, -6.893], [-4.317, 6.469, -6.902], [-6.478, 10.797, -5.344], [-2.16, 6.478, -5.344], [-6.478, 6.478, -5.344], [2.16, 2.16, -5.344], [-2.16, 2.16, -5.344], [-10.797, 8.638, -3.818], [-6.478, 4.319, -3.818], [-6.478, 8.638, -3.818], [2.16, 4.319, -3.818], [-2.16, 4.319, -3.818], [-4.319, 8.638, -2.29], [0.0, 4.319, -2.29], [-4.319, 4.319, -2.29], [-8.638, 8.638, -2.29], [0.0, 0.0, -2.29], [-8.638, 6.478, -0.764], [0.0, 6.478, -0.764], [-4.319, 6.478, -0.764], [-8.638, 10.797, -0.764], [0.0, 2.16, -0.764], [-2.16, 6.478, 0.764], [2.16, 2.16, 0.764], [-2.16, 2.16, 0.764], [-6.478, 6.478, 0.764], [-6.478, 10.797, 0.764], [-6.478, 4.319, 2.29], [2.16, 4.319, 2.29], [-2.16, 4.319, 2.29], [-6.478, 8.638, 2.29], [-10.797, 8.638, 2.29], [0.0, 4.319, 3.818], [-8.638, 8.638, 3.818], [0.0, 0.0, 3.818], [-4.319, 4.319, 3.818], [-4.319, 8.638, 3.818], [0.0, 6.478, 5.344], [-8.638, 10.797, 5.344], [0.0, 2.16, 5.344], [-4.319, 6.478, 5.344], [-8.638, 6.478, 5.344], [2.156, 2.151, 6.855], [-6.478, 6.493, 6.856], [-6.48, 10.796, 6.856], [-2.16, 2.164, 6.855], [-2.158, 6.497, 6.855], [2.157, 4.314, 8.395], [-2.155, 4.332, 8.394], [-10.803, 8.63, 8.407], [-6.47, 4.338, 8.405], [-6.477, 8.644, 8.414], [-0.0, 4.326, 9.897], [-4.306, 4.37, 9.902], [-8.65, 12.924, 9.903], [-8.644, 8.636, 9.91], [-4.31, 8.669, 9.908], [0.018, 6.508, 11.44], [-0.021, 2.145, 11.443], [-4.287, 6.522, 11.484], [-8.669, 10.779, 11.491], [-8.638, 6.494, 11.494], [-2.16, 2.163, 13.005], [-2.1, 6.608, 13.014], [-6.452, 6.57, 13.02], [-10.86, 10.667, 13.017], [-6.504, 10.722, 13.025], [-6.504, 8.718, 15.154], [-11.029, 8.306, 15.162], [-6.299, 4.811, 15.184], [1.719, 3.582, 15.209], [0.481, 5.424, 15.223], [-0.528, 3.389, 15.227], [-4.042, 5.023, 15.227], [-8.963, 12.435, 15.232], [-4.243, 8.938, 15.235], [-1.771, 5.214, 15.233], [-8.762, 8.528, 15.239], [-0.733, 7.3, 15.247], [0.682, 1.511, 15.252], [-2.819, 3.179, 15.258], [-5.253, 6.886, 15.277], [-7.756, 10.565, 15.279], [-1.554, 1.305, 15.283], [-3.036, 7.082, 15.288], [-7.558, 6.663, 15.29], [-5.45, 10.79, 15.299], [-9.974, 10.366, 15.305], [1.663, 4.884, 17.049], [0.647, 2.826, 17.05], [-11.084, 9.613, 17.052], [-7.785, 11.882, 17.054], [-5.32, 8.187, 17.053], [-7.582, 7.981, 17.055], [-2.859, 4.482, 17.052], [-9.841, 7.777, 17.057], [-3.061, 8.395, 17.054], [0.436, 6.73, 17.053], [2.91, 3.044, 17.057], [-5.118, 4.275, 17.054], [-6.556, 10.03, 17.06], [-1.617, 2.629, 17.057], [-1.825, 6.535, 17.06], [-6.35, 6.125, 17.062], [-0.593, 4.68, 17.064], [-4.09, 6.321, 17.072], [-0.382, 0.768, 17.083], [-8.61, 5.911, 17.086], [-8.812, 9.818, 17.092], [-10.012, 10.365, 18.86], [-11.039, 8.308, 18.846], [-7.748, 10.571, 18.863], [1.712, 3.576, 18.849], [0.684, 1.521, 18.857], [-8.982, 12.419, 18.862], [-0.55, 3.37, 18.854], [-1.58, 1.314, 18.855], [-1.786, 5.223, 18.848], [-2.813, 3.165, 18.851], [0.476, 5.427, 18.852], [-3.019, 7.074, 18.855], [-4.049, 5.016, 18.857], [-0.756, 7.28, 18.852], [-5.282, 6.87, 18.858], [-6.31, 4.814, 18.844], [-6.515, 8.722, 18.843], [-7.544, 6.664, 18.861], [-4.254, 8.924, 18.863], [-8.778, 8.512, 18.866], [-5.487, 10.778, 18.862], [-11.077, 9.614, 20.641], [-7.786, 11.878, 20.644], [-8.816, 9.823, 20.65], [0.647, 2.829, 20.641], [-0.382, 0.773, 20.647], [2.908, 3.035, 20.644], [-1.616, 2.623, 20.64], [1.675, 4.884, 20.638], [-2.85, 4.474, 20.636], [0.441, 6.737, 20.638], [-0.588, 4.68, 20.641], [-4.085, 6.326, 20.64], [-5.114, 4.269, 20.64], [-1.823, 6.53, 20.638], [-6.348, 6.118, 20.64], [-3.057, 8.382, 20.638], [-7.581, 7.971, 20.642], [-8.61, 5.915, 20.647], [-5.321, 8.177, 20.642], [-9.845, 7.765, 20.645], [-6.554, 10.026, 20.643], [-10.013, 10.362, 22.429], [-11.041, 8.306, 22.429], [-7.751, 10.567, 22.432], [1.713, 3.576, 22.427], [0.684, 1.518, 22.43], [-8.983, 12.418, 22.431], [-0.548, 3.37, 22.426], [-1.578, 1.313, 22.424], [-1.783, 5.22, 22.42], [-2.81, 3.164, 22.422], [0.48, 5.426, 22.424], [-3.019, 7.07, 22.422], [-4.046, 5.013, 22.423], [-0.755, 7.277, 22.422], [-5.284, 6.864, 22.422], [-6.31, 4.808, 22.423], [-6.518, 8.716, 22.427], [-7.546, 6.658, 22.428], [-4.255, 8.92, 22.426], [-8.78, 8.509, 22.432], [-5.49, 10.772, 22.428], [-11.078, 9.612, 24.217], [-7.788, 11.874, 24.219], [-8.818, 9.815, 24.219], [0.648, 2.828, 24.215], [-0.38, 0.769, 24.218], [2.909, 3.032, 24.219], [-1.613, 2.624, 24.21], [1.678, 4.886, 24.209], [-2.849, 4.475, 24.202], [0.442, 6.737, 24.206], [-0.584, 4.679, 24.213], [-4.087, 6.322, 24.202], [-5.114, 4.266, 24.215], [-1.822, 6.53, 24.202], [-6.352, 6.114, 24.208], [-3.06, 8.378, 24.205], [-7.587, 7.964, 24.214], [-8.615, 5.907, 24.21], [-5.325, 8.171, 24.217], [-9.848, 7.76, 24.221], [-6.558, 10.02, 24.216]]}, "structure_relaxed_in_r2scan": {"lattice_angstrom": [[4.319, 4.319, 0.0], [-12.957, 8.638, 0.0], [-0.736, -2.243, 41.544]], "species": ["Be", "Be", "Be", "Be", "Be", "Be", "Be", "Be", "Be", "Be", "Be", "Be", "Be", "Be", "Be", "Be", "Be", "Be", "Be", "Be", "Be", "Be", "Be", "Be", "Be", "Be", "Be", "Be", "Be", "Be", "Be", "Be", "Be", "Be", "Be", "Be", "Be", "Be", "Be", "Be", "Be", "Be", "In", "In", "In", "In", "In", "As", "As", "As", "As", "As", "In", "In", "In", "In", "In", "As", "As", "As", "As", "As", "In", "In", "In", "In", "In", "As", "As", "As", "As", "As", "In", "In", "In", "In", "In", "As", "As", "As", "As", "As", "In", "In", "In", "In", "In", "As", "As", "As", "As", "As", "In", "In", "In", "In", "In", "As", "As", "As", "As", "As", "In", "In", "In", "In", "In", "As", "As", "As", "As", "As", "In", "In", "In", "In", "In", "As", "As", "As", "As", "As", "In", "In", "In", "In", "In", "Be", "Be", "Be", "Be", "Be", "Be", "Be", "Be", "Be", "Be", "Be", "Be", "Be", "Be", "Be", "Be", "Be", "Be", "Be", "Be", "Be", "Be", "Be", "Be", "Be", "Be", "Be", "Be", "Be", "Be", "Be", "Be", "Be", "Be", "Be", "Be", "Be", "Be", "Be", "Be", "Be", "Be", "Be", "Be", "Be", "Be", "Be", "Be", "Be", "Be", "Be", "Be", "Be", "Be", "Be", "Be", "Be", "Be", "Be", "Be", "Be", "Be", "Be", "Be", "Be", "Be", "Be", "Be", "Be", "Be", "Be", "Be", "Be", "Be", "Be", "Be", "Be", "Be", "Be", "Be", "Be", "Be", "Be", "Be", "Be", "Be", "Be", "Be", "Be", "Be", "Be", "Be", "Be", "Be", "Be", "Be", "Be", "Be", "Be", "Be", "Be", "Be", "Be", "Be", "Be", "Be", "Be", "Be", "Be", "Be", "Be", "Be", "Be", "Be", "Be", "Be", "Be", "Be", "Be", "Be", "Be", "Be", "Be", "Be", "Be", "Be"], "cartesian_positions_angstrom": [[-1.025, 7.472, -15.574], [-0.82, 3.567, -15.566], [-3.326, 7.258, -15.563], [-4.546, 9.109, -15.553], [-6.602, 4.963, -15.569], [-3.109, 3.354, -15.561], [-5.563, 7.053, -15.564], [-9.067, 8.698, -15.55], [-6.81, 8.872, -15.564], [3.695, 3.974, -15.553], [-7.856, 6.846, -15.557], [-2.072, 5.387, -15.564], [1.42, 3.76, -15.553], [-11.333, 8.474, -15.554], [-4.335, 5.207, -15.546], [-5.779, 10.956, -15.553], [-1.868, 1.494, -15.552], [-10.304, 10.545, -15.547], [-8.055, 10.757, -15.54], [0.19, 5.624, -15.536], [0.389, 1.715, -15.531], [-6.649, 6.274, -13.862], [-2.094, 6.738, -13.866], [-6.863, 10.158, -13.818], [-1.882, 2.858, -13.823], [-11.383, 9.763, -13.774], [2.638, 3.257, -13.777], [-3.348, 8.562, -13.741], [-5.387, 4.461, -13.74], [1.376, 5.062, -13.745], [-10.12, 7.961, -13.748], [-3.143, 4.664, -13.738], [-5.595, 8.361, -13.738], [-7.868, 8.143, -13.72], [-0.864, 4.877, -13.72], [-0.661, 0.96, -13.697], [-8.068, 12.062, -13.693], [-9.096, 9.99, -13.682], [0.367, 3.029, -13.675], [-8.89, 6.079, -13.672], [0.159, 6.937, -13.664], [-4.366, 6.506, -13.657], [-6.425, 10.868, -11.554], [-10.8, 10.796, -11.558], [-2.219, 2.087, -11.556], [-2.214, 6.424, -11.54], [-6.416, 6.525, -11.535], [-2.158, 8.633, -9.98], [-2.176, 4.261, -9.961], [-6.462, 8.69, -9.96], [-10.79, 8.665, -9.938], [2.15, 4.286, -9.94], [-4.333, 4.308, -8.41], [-4.304, 8.644, -8.41], [-0.02, 4.307, -8.405], [-8.62, 8.645, -8.405], [4.317, 4.317, -8.4], [-0.002, 2.155, -6.871], [-8.634, 6.483, -6.877], [-8.636, 10.799, -6.871], [-0.003, 6.47, -6.877], [-4.319, 6.476, -6.884], [-6.478, 10.797, -5.344], [-2.16, 6.478, -5.344], [-6.478, 6.478, -5.344], [2.16, 2.16, -5.344], [-2.16, 2.16, -5.344], [-10.797, 8.638, -3.818], [-6.478, 4.319, -3.818], [-6.478, 8.638, -3.818], [2.16, 4.319, -3.818], [-2.16, 4.319, -3.818], [-4.319, 8.638, -2.29], [0.0, 4.319, -2.29], [-4.319, 4.319, -2.29], [-8.638, 8.638, -2.29], [0.0, 0.0, -2.29], [-8.638, 6.478, -0.764], [0.0, 6.478, -0.764], [-4.319, 6.478, -0.764], [-8.638, 10.797, -0.764], [0.0, 2.16, -0.764], [-2.16, 6.478, 0.764], [2.16, 2.16, 0.764], [-2.16, 2.16, 0.764], [-6.478, 6.478, 0.764], [-6.478, 10.797, 0.764], [-6.478, 4.319, 2.29], [2.16, 4.319, 2.29], [-2.16, 4.319, 2.29], [-6.478, 8.638, 2.29], [-10.797, 8.638, 2.29], [0.0, 4.319, 3.818], [-8.638, 8.638, 3.818], [0.0, 0.0, 3.818], [-4.319, 4.319, 3.818], [-4.319, 8.638, 3.818], [0.0, 6.478, 5.344], [-8.638, 10.797, 5.344], [0.0, 2.16, 5.344], [-4.319, 6.478, 5.344], [-8.638, 6.478, 5.344], [2.157, 2.153, 6.875], [-6.478, 6.49, 6.876], [-6.479, 10.796, 6.876], [-2.16, 2.162, 6.876], [-2.158, 6.492, 6.876], [2.152, 4.316, 8.397], [-2.16, 4.329, 8.397], [-10.806, 8.633, 8.406], [-6.477, 4.334, 8.404], [-6.482, 8.644, 8.41], [-0.005, 4.324, 9.928], [-4.314, 4.357, 9.931], [-8.652, 12.933, 9.932], [-8.647, 8.634, 9.937], [-4.316, 8.663, 9.937], [0.005, 6.502, 11.455], [-0.03, 2.148, 11.458], [-4.301, 6.514, 11.489], [-8.675, 10.78, 11.492], [-8.647, 6.49, 11.501], [-2.176, 2.162, 13.057], [-2.122, 6.578, 13.061], [-6.465, 6.552, 13.067], [-10.862, 10.71, 13.064], [-6.514, 10.757, 13.069], [-6.511, 8.708, 15.15], [-11.035, 8.304, 15.166], [-6.308, 4.796, 15.181], [1.708, 3.582, 15.218], [0.471, 5.422, 15.228], [-0.538, 3.376, 15.229], [-4.049, 5.02, 15.223], [-8.975, 12.422, 15.226], [-4.252, 8.929, 15.229], [-1.778, 5.203, 15.239], [-8.773, 8.516, 15.23], [-0.735, 7.288, 15.256], [0.666, 1.507, 15.262], [-2.83, 3.181, 15.274], [-5.253, 6.873, 15.291], [-7.773, 10.556, 15.294], [-1.56, 1.292, 15.295], [-3.047, 7.08, 15.306], [-7.572, 6.654, 15.308], [-5.454, 10.777, 15.314], [-9.98, 10.354, 15.319], [1.67, 4.888, 17.051], [0.654, 2.829, 17.053], [-11.079, 9.617, 17.058], [-7.776, 11.884, 17.05], [-5.316, 8.188, 17.051], [-7.572, 7.982, 17.048], [-2.852, 4.486, 17.052], [-9.838, 7.78, 17.056], [-3.052, 8.397, 17.051], [0.445, 6.735, 17.059], [2.915, 3.049, 17.061], [-5.11, 4.278, 17.05], [-6.55, 10.031, 17.064], [-1.609, 2.634, 17.061], [-1.814, 6.54, 17.064], [-6.341, 6.126, 17.066], [-0.584, 4.684, 17.06], [-4.082, 6.324, 17.077], [-0.375, 0.772, 17.079], [-8.605, 5.914, 17.089], [-8.807, 9.822, 17.09], [-10.008, 10.362, 18.851], [-11.039, 8.303, 18.838], [-7.748, 10.566, 18.855], [1.711, 3.572, 18.84], [0.685, 1.517, 18.851], [-8.98, 12.416, 18.851], [-0.547, 3.368, 18.845], [-1.576, 1.311, 18.846], [-1.782, 5.219, 18.841], [-2.813, 3.16, 18.842], [0.478, 5.424, 18.846], [-3.018, 7.068, 18.847], [-4.048, 5.011, 18.849], [-0.752, 7.277, 18.844], [-5.278, 6.867, 18.85], [-6.308, 4.807, 18.838], [-6.514, 8.715, 18.836], [-7.543, 6.658, 18.853], [-4.253, 8.919, 18.852], [-8.776, 8.508, 18.853], [-5.484, 10.775, 18.853], [-11.076, 9.621, 20.634], [-7.785, 11.881, 20.635], [-8.812, 9.826, 20.642], [0.649, 2.831, 20.634], [-0.377, 0.778, 20.64], [2.913, 3.039, 20.635], [-1.611, 2.628, 20.631], [1.677, 4.891, 20.63], [-2.848, 4.479, 20.629], [0.443, 6.739, 20.632], [-0.582, 4.684, 20.635], [-4.083, 6.328, 20.635], [-5.109, 4.272, 20.633], [-1.817, 6.535, 20.631], [-6.344, 6.124, 20.633], [-3.056, 8.385, 20.631], [-7.58, 7.973, 20.633], [-8.608, 5.917, 20.64], [-5.315, 8.18, 20.634], [-9.839, 7.769, 20.636], [-6.552, 10.032, 20.635], [-10.008, 10.36, 22.42], [-11.04, 8.303, 22.419], [-7.751, 10.564, 22.422], [1.713, 3.573, 22.418], [0.685, 1.517, 22.42], [-8.979, 12.419, 22.426], [-0.545, 3.369, 22.421], [-1.574, 1.311, 22.416], [-1.78, 5.217, 22.413], [-2.81, 3.16, 22.415], [0.48, 5.425, 22.416], [-3.019, 7.066, 22.416], [-4.047, 5.012, 22.417], [-0.752, 7.276, 22.417], [-5.28, 6.864, 22.417], [-6.308, 4.805, 22.414], [-6.515, 8.714, 22.416], [-7.546, 6.654, 22.418], [-4.254, 8.92, 22.42], [-8.777, 8.51, 22.425], [-5.486, 10.772, 22.42], [-11.073, 9.623, 24.206], [-7.786, 11.877, 24.212], [-8.81, 9.822, 24.21], [0.652, 2.83, 24.209], [-0.371, 0.774, 24.211], [2.917, 3.041, 24.212], [-1.605, 2.632, 24.204], [1.68, 4.893, 24.201], [-2.848, 4.479, 24.198], [0.446, 6.739, 24.201], [-0.577, 4.681, 24.208], [-4.085, 6.325, 24.198], [-5.108, 4.267, 24.208], [-1.813, 6.539, 24.198], [-6.344, 6.125, 24.2], [-3.06, 8.382, 24.201], [-7.584, 7.968, 24.207], [-8.61, 5.913, 24.203], [-5.317, 8.174, 24.21], [-9.839, 7.766, 24.214], [-6.552, 10.032, 24.206]]}}, {"contact_face": "(0001)", "contact_strains_percent": [2.4, -1.5], "area_angstrom2": 111.9, "formula": "As48Be200In54", "electron_barrier_eV": -0.61, "hole_barrier_eV": 0.86, "interface_energy_J_per_m2": 1.43, "k_mesh": [4, 2, 1], "largest_force_eV_per_angstrom": 0.033, "relaxation_settled": true, "thickest_mixed_layer_angstrom": 0.0, "contact_atoms": 200, "contact_atoms_over_3.6_angstrom_from_the_semiconductors": 151, "structure_from_the_learned_potential": {"lattice_angstrom": [[4.319, 4.319, 0.0], [-12.957, 12.957, 0.0], [-3.826, -0.036, 41.566]], "species": ["Be", "Be", "Be", "Be", "Be", "Be", "Be", "Be", "Be", "Be", "Be", "Be", "Be", "Be", "Be", "Be", "Be", "Be", "Be", "Be", "Be", "Be", "Be", "Be", "Be", "Be", "Be", "Be", "Be", "Be", "Be", "Be", "Be", "Be", "Be", "Be", "Be", "Be", "Be", "Be", "Be", "Be", "Be", "Be", "Be", "Be", "Be", "Be", "Be", "Be", "In", "In", "In", "In", "In", "In", "As", "As", "As", "As", "As", "As", "In", "In", "In", "In", "In", "In", "As", "As", "As", "As", "As", "As", "In", "In", "In", "In", "In", "In", "As", "As", "As", "As", "As", "As", "In", "In", "In", "In", "In", "In", "As", "As", "As", "As", "As", "As", "In", "In", "In", "In", "In", "In", "As", "As", "As", "As", "As", "As", "In", "In", "In", "In", "In", "In", "As", "As", "As", "As", "As", "As", "In", "In", "In", "In", "In", "In", "As", "As", "As", "As", "As", "As", "In", "In", "In", "In", "In", "In", "As", "As", "As", "As", "As", "As", "In", "In", "In", "In", "In", "In", "Be", "Be", "Be", "Be", "Be", "Be", "Be", "Be", "Be", "Be", "Be", "Be", "Be", "Be", "Be", "Be", "Be", "Be", "Be", "Be", "Be", "Be", "Be", "Be", "Be", "Be", "Be", "Be", "Be", "Be", "Be", "Be", "Be", "Be", "Be", "Be", "Be", "Be", "Be", "Be", "Be", "Be", "Be", "Be", "Be", "Be", "Be", "Be", "Be", "Be", "Be", "Be", "Be", "Be", "Be", "Be", "Be", "Be", "Be", "Be", "Be", "Be", "Be", "Be", "Be", "Be", "Be", "Be", "Be", "Be", "Be", "Be", "Be", "Be", "Be", "Be", "Be", "Be", "Be", "Be", "Be", "Be", "Be", "Be", "Be", "Be", "Be", "Be", "Be", "Be", "Be", "Be", "Be", "Be", "Be", "Be", "Be", "Be", "Be", "Be", "Be", "Be", "Be", "Be", "Be", "Be", "Be", "Be", "Be", "Be", "Be", "Be", "Be", "Be", "Be", "Be", "Be", "Be", "Be", "Be", "Be", "Be", "Be", "Be", "Be", "Be", "Be", "Be", "Be", "Be", "Be", "Be", "Be", "Be", "Be", "Be", "Be", "Be", "Be", "Be", "Be", "Be", "Be", "Be", "Be", "Be", "Be", "Be", "Be", "Be"], "cartesian_positions_angstrom": [[-1.058, 3.471, -15.573], [-1.231, 7.439, -15.584], [0.99, 7.612, -15.578], [-3.507, 7.26, -15.58], [-2.46, 9.304, -15.58], [-4.706, 9.152, -15.576], [3.429, 3.812, -15.556], [-2.282, 5.349, -15.572], [-4.53, 5.193, -15.57], [-5.734, 7.08, -15.574], [1.168, 3.638, -15.56], [-6.954, 8.95, -15.57], [-4.876, 13.12, -15.561], [-9.361, 12.783, -15.552], [-11.615, 12.606, -15.55], [-3.681, 11.224, -15.568], [-7.126, 12.932, -15.556], [2.211, 5.709, -15.554], [-5.912, 11.046, -15.56], [-10.574, 14.691, -15.544], [-10.403, 10.707, -15.548], [-0.037, 5.55, -15.551], [-8.169, 10.878, -15.548], [0.135, 1.575, -15.534], [-8.335, 14.864, -15.533], [-2.315, 6.694, -13.861], [-2.513, 10.609, -13.845], [-2.143, 2.759, -13.817], [-7.008, 10.238, -13.808], [2.351, 3.091, -13.778], [-7.178, 14.226, -13.772], [-10.429, 12.041, -13.759], [-1.265, 8.753, -13.765], [-3.375, 4.606, -13.758], [-3.542, 8.562, -13.765], [-11.671, 13.914, -13.748], [-5.937, 12.359, -13.753], [-5.758, 8.383, -13.755], [-1.1, 4.797, -13.744], [1.112, 4.956, -13.742], [-8.026, 8.198, -13.732], [3.388, 5.134, -13.721], [-9.398, 14.093, -13.708], [-8.194, 12.176, -13.705], [-9.229, 10.098, -13.704], [-8.365, 16.173, -13.684], [-4.738, 10.442, -13.704], [0.098, 2.892, -13.675], [-4.559, 6.491, -13.686], [-0.075, 6.865, -13.679], [-6.397, 10.909, -11.517], [-10.821, 15.032, -11.516], [-10.787, 10.824, -11.519], [2.125, 6.323, -11.514], [-6.377, 6.566, -11.501], [-2.207, 6.402, -11.506], [-2.183, 4.217, -9.982], [-2.155, 8.638, -10.004], [-6.455, 8.725, -9.96], [2.136, 4.217, -9.937], [-10.806, 12.934, -9.928], [-6.466, 13.018, -9.935], [-0.021, 8.616, -8.409], [-4.29, 8.648, -8.403], [-0.043, 4.29, -8.396], [4.297, 4.299, -8.38], [-8.61, 8.655, -8.39], [-8.634, 12.957, -8.384], [-8.634, 10.802, -6.88], [-8.638, 15.105, -6.877], [-4.317, 6.47, -6.906], [-4.312, 10.804, -6.894], [-0.004, 2.14, -6.883], [-0.004, 6.458, -6.896], [-2.16, 10.797, -5.344], [-6.478, 10.797, -5.344], [2.16, 6.478, -5.344], [-2.16, 6.478, -5.344], [-10.797, 10.797, -5.344], [2.16, 2.16, -5.344], [-6.478, 8.638, -3.818], [-6.478, 12.957, -3.818], [-2.16, 4.319, -3.818], [-2.16, 8.638, -3.818], [-10.797, 12.957, -3.818], [2.16, 4.319, -3.818], [0.0, 8.638, -2.29], [-4.319, 8.638, -2.29], [-8.638, 17.276, -2.29], [0.0, 4.319, -2.29], [-4.319, 12.957, -2.29], [-8.638, 12.957, -2.29], [-4.319, 6.478, -0.764], [-4.319, 10.797, -0.764], [0.0, 2.16, -0.764], [0.0, 6.478, -0.764], [-8.638, 10.797, -0.764], [-8.638, 15.116, -0.764], [2.16, 6.478, 0.764], [-2.16, 6.478, 0.764], [-10.797, 10.797, 0.764], [2.16, 2.16, 0.764], [-2.16, 10.797, 0.764], [-6.478, 10.797, 0.764], [-2.16, 4.319, 2.29], [-2.16, 8.638, 2.29], [-10.797, 12.957, 2.29], [2.16, 4.319, 2.29], [-6.478, 8.638, 2.29], [-6.478, 12.957, 2.29], [-8.638, 17.276, 3.818], [0.0, 4.319, 3.818], [-4.319, 12.957, 3.818], [-8.638, 12.957, 3.818], [0.0, 8.638, 3.818], [-4.319, 8.638, 3.818], [0.0, 2.16, 5.344], [0.0, 6.478, 5.344], [-8.638, 10.797, 5.344], [-8.638, 15.116, 5.344], [-4.319, 6.478, 5.344], [-4.319, 10.797, 5.344], [-10.799, 10.806, 6.858], [2.157, 2.154, 6.858], [-2.159, 10.822, 6.855], [-6.479, 10.822, 6.857], [2.156, 6.47, 6.856], [-2.161, 6.485, 6.855], [-2.162, 8.655, 8.391], [-2.17, 4.317, 8.393], [-6.477, 8.665, 8.403], [2.144, 4.31, 8.406], [-6.482, 12.974, 8.414], [-10.81, 12.957, 8.414], [-4.314, 8.695, 9.897], [-0.009, 8.651, 9.894], [-8.634, 8.688, 9.907], [-0.022, 4.291, 9.902], [-8.649, 12.972, 9.912], [-8.658, 17.266, 9.912], [-4.311, 6.516, 11.436], [-0.042, 6.472, 11.438], [-4.289, 10.853, 11.474], [-0.058, 2.14, 11.484], [-8.635, 10.83, 11.497], [-8.676, 15.117, 11.491], [-6.429, 6.614, 13.011], [-2.178, 6.5, 13.007], [-6.443, 10.915, 13.015], [2.072, 6.383, 13.014], [-10.82, 10.8, 13.02], [-10.863, 15.036, 13.026], [-10.936, 12.922, 15.164], [-6.446, 13.268, 15.17], [1.848, 3.934, 15.175], [-6.276, 9.29, 15.198], [-2.648, 3.595, 15.211], [-3.859, 5.484, 15.224], [-4.034, 9.47, 15.226], [-0.56, 7.752, 15.226], [-8.523, 9.134, 15.234], [-0.386, 3.778, 15.236], [-8.855, 17.083, 15.244], [-8.69, 13.112, 15.243], [-5.053, 7.411, 15.238], [-1.777, 9.624, 15.244], [0.632, 5.826, 15.25], [-2.835, 7.577, 15.249], [-5.222, 11.387, 15.266], [0.798, 1.859, 15.277], [-9.708, 11.043, 15.288], [-3.019, 11.55, 15.277], [-1.591, 5.651, 15.287], [-7.674, 15.172, 15.287], [-7.509, 11.204, 15.286], [-9.873, 15.007, 15.307], [-1.408, 1.689, 15.307], [0.601, 7.151, 17.048], [-2.692, 4.908, 17.049], [1.804, 5.253, 17.054], [-3.897, 6.802, 17.047], [0.777, 3.185, 17.056], [-7.523, 12.526, 17.054], [-2.866, 8.889, 17.049], [3.022, 3.369, 17.06], [-7.355, 8.552, 17.05], [-1.471, 3.019, 17.058], [-12.01, 12.176, 17.059], [-5.278, 12.696, 17.051], [-9.765, 12.354, 17.057], [-10.977, 14.242, 17.062], [-1.647, 6.988, 17.054], [-5.109, 8.716, 17.051], [-6.485, 14.591, 17.062], [-6.142, 6.641, 17.056], [-6.315, 10.617, 17.059], [-4.072, 10.779, 17.062], [-0.613, 9.055, 17.063], [-8.56, 10.438, 17.076], [-0.434, 5.078, 17.083], [-8.727, 14.411, 17.09], [-0.259, 1.106, 17.093], [1.839, 3.945, 18.849], [0.802, 1.873, 18.865], [-8.873, 17.074, 18.868], [0.629, 5.844, 18.858], [-0.407, 3.77, 18.863], [-1.445, 1.699, 18.862], [-0.581, 7.743, 18.852], [-1.619, 5.671, 18.854], [-2.653, 3.597, 18.849], [-1.793, 9.645, 18.846], [-2.827, 7.57, 18.848], [-3.865, 5.498, 18.851], [-4.039, 9.472, 18.852], [-5.074, 7.399, 18.848], [-5.248, 11.375, 18.852], [-6.284, 9.302, 18.841], [-3.001, 11.546, 18.85], [-6.456, 13.278, 18.842], [-7.493, 11.203, 18.857], [-8.531, 9.128, 18.858], [-7.664, 15.177, 18.864], [-8.702, 13.102, 18.866], [-9.739, 11.032, 18.86], [-9.91, 15.004, 18.864], [-10.946, 12.931, 18.847], [0.773, 3.182, 20.647], [-0.265, 1.111, 20.653], [3.017, 3.355, 20.647], [-0.436, 5.084, 20.648], [-1.473, 3.009, 20.644], [1.81, 5.254, 20.644], [-1.646, 6.982, 20.637], [-2.682, 4.909, 20.638], [0.601, 7.155, 20.641], [-2.856, 8.882, 20.632], [-3.892, 6.809, 20.635], [-0.61, 9.056, 20.639], [-5.104, 8.709, 20.633], [-6.139, 6.636, 20.633], [-6.313, 10.609, 20.635], [-7.349, 8.536, 20.632], [-4.067, 10.784, 20.636], [-7.522, 12.511, 20.639], [-8.56, 10.439, 20.642], [-5.278, 12.683, 20.636], [-8.732, 14.413, 20.65], [-9.769, 12.338, 20.643], [-6.486, 14.583, 20.642], [-10.976, 14.238, 20.646], [-12.013, 12.166, 20.646], [1.836, 3.943, 22.432], [0.799, 1.869, 22.436], [-8.877, 17.071, 22.434], [0.63, 5.844, 22.432], [-0.408, 3.77, 22.432], [-1.445, 1.698, 22.433], [-0.579, 7.743, 22.423], [-1.615, 5.672, 22.426], [-2.652, 3.598, 22.427], [-1.789, 9.644, 22.418], [-2.825, 7.57, 22.419], [-3.861, 5.498, 22.423], [-4.037, 9.47, 22.417], [-5.072, 7.396, 22.416], [-5.248, 11.369, 22.419], [-6.284, 9.296, 22.415], [-3.0, 11.541, 22.417], [-6.46, 13.269, 22.421], [-7.495, 11.195, 22.422], [-8.532, 9.123, 22.418], [-7.668, 15.169, 22.431], [-8.706, 13.097, 22.427], [-9.742, 11.023, 22.427], [-9.913, 14.999, 22.433], [-10.951, 12.925, 22.43], [0.772, 3.177, 24.223], [-0.267, 1.106, 24.226], [3.014, 3.348, 24.222], [-0.435, 5.084, 24.22], [-1.472, 3.008, 24.219], [1.809, 5.253, 24.222], [-1.643, 6.985, 24.206], [-2.68, 4.911, 24.212], [0.603, 7.155, 24.218], [-2.854, 8.884, 24.199], [-3.89, 6.81, 24.209], [-0.607, 9.058, 24.206], [-5.103, 8.708, 24.197], [-6.138, 6.637, 24.197], [-6.316, 10.604, 24.199], [-7.351, 8.533, 24.194], [-4.068, 10.78, 24.208], [-7.527, 12.501, 24.205], [-8.564, 10.43, 24.211], [-5.28, 12.676, 24.203], [-8.736, 14.403, 24.221], [-9.773, 12.328, 24.214], [-6.491, 14.574, 24.21], [-10.98, 14.231, 24.221], [-12.017, 12.156, 24.218]]}, "structure_relaxed_in_r2scan": {"lattice_angstrom": [[4.319, 4.319, 0.0], [-12.957, 12.957, 0.0], [-3.817, -0.035, 41.53]], "species": ["Be", "Be", "Be", "Be", "Be", "Be", "Be", "Be", "Be", "Be", "Be", "Be", "Be", "Be", "Be", "Be", "Be", "Be", "Be", "Be", "Be", "Be", "Be", "Be", "Be", "Be", "Be", "Be", "Be", "Be", "Be", "Be", "Be", "Be", "Be", "Be", "Be", "Be", "Be", "Be", "Be", "Be", "Be", "Be", "Be", "Be", "Be", "Be", "Be", "Be", "In", "In", "In", "In", "In", "In", "As", "As", "As", "As", "As", "As", "In", "In", "In", "In", "In", "In", "As", "As", "As", "As", "As", "As", "In", "In", "In", "In", "In", "In", "As", "As", "As", "As", "As", "As", "In", "In", "In", "In", "In", "In", "As", "As", "As", "As", "As", "As", "In", "In", "In", "In", "In", "In", "As", "As", "As", "As", "As", "As", "In", "In", "In", "In", "In", "In", "As", "As", "As", "As", "As", "As", "In", "In", "In", "In", "In", "In", "As", "As", "As", "As", "As", "As", "In", "In", "In", "In", "In", "In", "As", "As", "As", "As", "As", "As", "In", "In", "In", "In", "In", "In", "Be", "Be", "Be", "Be", "Be", "Be", "Be", "Be", "Be", "Be", "Be", "Be", "Be", "Be", "Be", "Be", "Be", "Be", "Be", "Be", "Be", "Be", "Be", "Be", "Be", "Be", "Be", "Be", "Be", "Be", "Be", "Be", "Be", "Be", "Be", "Be", "Be", "Be", "Be", "Be", "Be", "Be", "Be", "Be", "Be", "Be", "Be", "Be", "Be", "Be", "Be", "Be", "Be", "Be", "Be", "Be", "Be", "Be", "Be", "Be", "Be", "Be", "Be", "Be", "Be", "Be", "Be", "Be", "Be", "Be", "Be", "Be", "Be", "Be", "Be", "Be", "Be", "Be", "Be", "Be", "Be", "Be", "Be", "Be", "Be", "Be", "Be", "Be", "Be", "Be", "Be", "Be", "Be", "Be", "Be", "Be", "Be", "Be", "Be", "Be", "Be", "Be", "Be", "Be", "Be", "Be", "Be", "Be", "Be", "Be", "Be", "Be", "Be", "Be", "Be", "Be", "Be", "Be", "Be", "Be", "Be", "Be", "Be", "Be", "Be", "Be", "Be", "Be", "Be", "Be", "Be", "Be", "Be", "Be", "Be", "Be", "Be", "Be", "Be", "Be", "Be", "Be", "Be", "Be", "Be", "Be", "Be", "Be", "Be", "Be"], "cartesian_positions_angstrom": [[-1.065, 3.472, -15.562], [-1.24, 7.441, -15.57], [0.981, 7.611, -15.557], [-3.52, 7.26, -15.565], [-2.466, 9.3, -15.571], [-4.715, 9.156, -15.55], [3.422, 3.813, -15.547], [-2.288, 5.34, -15.564], [-4.539, 5.194, -15.545], [-5.744, 7.085, -15.563], [1.161, 3.636, -15.546], [-6.961, 8.951, -15.563], [-4.885, 13.126, -15.544], [-9.369, 12.787, -15.541], [-11.621, 12.606, -15.542], [-3.694, 11.23, -15.554], [-7.132, 12.934, -15.549], [2.204, 5.7, -15.548], [-5.923, 11.052, -15.55], [-10.583, 14.687, -15.538], [-10.413, 10.708, -15.54], [-0.045, 5.549, -15.53], [-8.179, 10.885, -15.535], [0.127, 1.575, -15.52], [-8.344, 14.868, -15.521], [-2.312, 6.689, -13.866], [-2.505, 10.608, -13.854], [-2.129, 2.752, -13.835], [-7.0, 10.237, -13.813], [2.366, 3.093, -13.793], [-7.168, 14.222, -13.77], [-10.419, 12.051, -13.763], [-1.262, 8.752, -13.743], [-3.354, 4.609, -13.734], [-3.523, 8.564, -13.742], [-11.656, 13.907, -13.74], [-5.93, 12.372, -13.747], [-5.757, 8.393, -13.742], [-1.091, 4.786, -13.729], [1.133, 4.95, -13.727], [-8.012, 8.205, -13.72], [3.401, 5.124, -13.708], [-9.383, 14.088, -13.693], [-8.18, 12.184, -13.689], [-9.212, 10.099, -13.686], [-8.353, 16.177, -13.668], [-4.72, 10.446, -13.683], [0.109, 2.892, -13.656], [-4.55, 6.495, -13.671], [-0.063, 6.862, -13.656], [-6.43, 10.889, -11.553], [-10.838, 15.062, -11.552], [-10.806, 10.83, -11.553], [2.117, 6.374, -11.551], [-6.412, 6.532, -11.538], [-2.153, 6.416, -11.537], [-2.174, 4.245, -9.962], [-2.158, 8.633, -9.982], [-6.464, 8.7, -9.962], [2.142, 4.25, -9.94], [-10.807, 12.946, -9.931], [-6.472, 13.007, -9.939], [-0.014, 8.625, -8.412], [-4.305, 8.643, -8.413], [-0.024, 4.298, -8.401], [4.303, 4.305, -8.395], [-8.62, 8.647, -8.405], [-8.636, 12.956, -8.397], [-8.636, 10.8, -6.87], [-8.639, 15.109, -6.866], [-4.319, 6.475, -6.885], [-4.316, 10.802, -6.879], [-0.004, 2.146, -6.869], [-0.003, 6.466, -6.878], [-2.16, 10.797, -5.344], [-6.478, 10.797, -5.344], [2.16, 6.478, -5.344], [-2.16, 6.478, -5.344], [-10.797, 10.797, -5.344], [2.16, 2.16, -5.344], [-6.478, 8.638, -3.818], [-6.478, 12.957, -3.818], [-2.16, 4.319, -3.818], [-2.16, 8.638, -3.818], [-10.797, 12.957, -3.818], [2.16, 4.319, -3.818], [0.0, 8.638, -2.29], [-4.319, 8.638, -2.29], [-8.638, 17.276, -2.29], [0.0, 4.319, -2.29], [-4.319, 12.957, -2.29], [-8.638, 12.957, -2.29], [-4.319, 6.478, -0.764], [-4.319, 10.797, -0.764], [0.0, 2.16, -0.764], [0.0, 6.478, -0.764], [-8.638, 10.797, -0.764], [-8.638, 15.116, -0.764], [2.16, 6.478, 0.764], [-2.16, 6.478, 0.764], [-10.797, 10.797, 0.764], [2.16, 2.16, 0.764], [-2.16, 10.797, 0.764], [-6.478, 10.797, 0.764], [-2.16, 4.319, 2.29], [-2.16, 8.638, 2.29], [-10.797, 12.957, 2.29], [2.16, 4.319, 2.29], [-6.478, 8.638, 2.29], [-6.478, 12.957, 2.29], [-8.638, 17.276, 3.818], [0.0, 4.319, 3.818], [-4.319, 12.957, 3.818], [-8.638, 12.957, 3.818], [0.0, 8.638, 3.818], [-4.319, 8.638, 3.818], [0.0, 2.16, 5.344], [0.0, 6.478, 5.344], [-8.638, 10.797, 5.344], [-8.638, 15.116, 5.344], [-4.319, 6.478, 5.344], [-4.319, 10.797, 5.344], [-10.798, 10.806, 6.876], [2.158, 2.157, 6.876], [-2.159, 10.815, 6.874], [-6.478, 10.816, 6.875], [2.157, 6.473, 6.875], [-2.161, 6.483, 6.875], [-2.166, 8.651, 8.394], [-2.172, 4.318, 8.395], [-6.482, 8.66, 8.4], [2.144, 4.314, 8.404], [-6.486, 12.973, 8.408], [-10.812, 12.96, 8.409], [-4.321, 8.68, 9.926], [-0.012, 8.647, 9.924], [-8.64, 8.679, 9.932], [-0.021, 4.3, 9.93], [-8.65, 12.973, 9.936], [-8.658, 17.267, 9.938], [-4.326, 6.506, 11.451], [-0.045, 6.474, 11.457], [-4.306, 10.843, 11.477], [-0.059, 2.144, 11.486], [-8.643, 10.83, 11.495], [-8.677, 15.118, 11.497], [-6.455, 6.58, 13.058], [-2.193, 6.498, 13.059], [-6.46, 10.901, 13.062], [2.077, 6.423, 13.064], [-10.822, 10.824, 13.068], [-10.865, 15.073, 13.07], [-10.945, 12.915, 15.157], [-6.458, 13.254, 15.164], [1.84, 3.937, 15.175], [-6.284, 9.277, 15.205], [-2.66, 3.6, 15.217], [-3.87, 5.49, 15.232], [-4.041, 9.474, 15.225], [-0.57, 7.745, 15.226], [-8.532, 9.133, 15.229], [-0.399, 3.769, 15.227], [-8.866, 17.075, 15.234], [-8.7, 13.106, 15.235], [-5.056, 7.406, 15.246], [-1.785, 9.616, 15.255], [0.615, 5.826, 15.261], [-2.846, 7.584, 15.263], [-5.223, 11.38, 15.278], [0.781, 1.853, 15.29], [-9.709, 11.032, 15.306], [-3.03, 11.555, 15.294], [-1.598, 5.641, 15.301], [-7.692, 15.163, 15.304], [-7.525, 11.199, 15.305], [-9.877, 14.998, 15.324], [-1.413, 1.681, 15.324], [0.61, 7.15, 17.052], [-2.684, 4.909, 17.054], [1.811, 5.252, 17.06], [-3.886, 6.804, 17.057], [0.786, 3.182, 17.053], [-7.512, 12.522, 17.052], [-2.856, 8.89, 17.053], [3.028, 3.369, 17.061], [-7.344, 8.55, 17.052], [-1.464, 3.022, 17.063], [-11.999, 12.172, 17.053], [-5.27, 12.695, 17.05], [-9.759, 12.351, 17.056], [-10.969, 14.238, 17.065], [-1.638, 6.992, 17.06], [-5.098, 8.718, 17.05], [-6.477, 14.586, 17.066], [-6.13, 6.644, 17.061], [-6.304, 10.615, 17.064], [-4.061, 10.78, 17.071], [-0.602, 9.058, 17.059], [-8.552, 10.436, 17.084], [-0.425, 5.08, 17.077], [-8.72, 14.41, 17.091], [-0.251, 1.106, 17.09], [1.838, 3.937, 18.842], [0.803, 1.866, 18.856], [-8.872, 17.064, 18.855], [0.631, 5.838, 18.851], [-0.406, 3.762, 18.851], [-1.442, 1.694, 18.852], [-0.579, 7.736, 18.844], [-1.616, 5.666, 18.846], [-2.653, 3.591, 18.841], [-1.789, 9.639, 18.84], [-2.827, 7.564, 18.84], [-3.862, 5.492, 18.845], [-4.037, 9.464, 18.845], [-5.071, 7.392, 18.842], [-5.245, 11.368, 18.847], [-6.283, 9.294, 18.837], [-3.0, 11.539, 18.844], [-6.456, 13.268, 18.837], [-7.493, 11.195, 18.851], [-8.53, 9.119, 18.848], [-7.664, 15.169, 18.856], [-8.701, 13.092, 18.852], [-9.737, 11.024, 18.853], [-9.908, 14.997, 18.856], [-10.947, 12.922, 18.84], [0.778, 3.187, 20.636], [-0.257, 1.114, 20.642], [3.023, 3.358, 20.637], [-0.428, 5.088, 20.637], [-1.468, 3.012, 20.635], [1.817, 5.26, 20.635], [-1.64, 6.985, 20.63], [-2.674, 4.914, 20.63], [0.606, 7.16, 20.633], [-2.848, 8.887, 20.626], [-3.887, 6.814, 20.63], [-0.602, 9.061, 20.63], [-5.096, 8.714, 20.626], [-6.133, 6.64, 20.627], [-6.307, 10.613, 20.629], [-7.343, 8.541, 20.625], [-4.061, 10.787, 20.632], [-7.517, 12.515, 20.63], [-8.553, 10.442, 20.637], [-5.271, 12.687, 20.628], [-8.725, 14.417, 20.641], [-9.763, 12.341, 20.633], [-6.479, 14.587, 20.634], [-10.969, 14.242, 20.637], [-12.008, 12.17, 20.636], [1.836, 3.938, 22.418], [0.802, 1.866, 22.424], [-8.876, 17.066, 22.421], [0.632, 5.84, 22.422], [-0.408, 3.765, 22.42], [-1.443, 1.694, 22.421], [-0.58, 7.738, 22.413], [-1.613, 5.667, 22.415], [-2.653, 3.594, 22.415], [-1.787, 9.639, 22.408], [-2.826, 7.566, 22.41], [-3.859, 5.494, 22.415], [-4.035, 9.466, 22.411], [-5.072, 7.391, 22.408], [-5.248, 11.364, 22.41], [-6.283, 9.292, 22.406], [-3.002, 11.538, 22.409], [-6.46, 13.265, 22.409], [-7.495, 11.193, 22.413], [-8.531, 9.119, 22.411], [-7.667, 15.167, 22.42], [-8.705, 13.092, 22.417], [-9.741, 11.019, 22.416], [-9.912, 14.995, 22.422], [-10.951, 12.92, 22.415], [0.78, 3.185, 24.209], [-0.257, 1.112, 24.212], [3.023, 3.358, 24.205], [-0.425, 5.09, 24.207], [-1.465, 3.016, 24.203], [1.817, 5.259, 24.208], [-1.636, 6.99, 24.195], [-2.672, 4.917, 24.201], [0.61, 7.16, 24.205], [-2.847, 8.89, 24.19], [-3.884, 6.813, 24.199], [-0.597, 9.064, 24.196], [-5.093, 8.716, 24.189], [-6.132, 6.641, 24.189], [-6.311, 10.609, 24.191], [-7.345, 8.54, 24.186], [-4.062, 10.783, 24.197], [-7.52, 12.511, 24.194], [-8.556, 10.436, 24.201], [-5.272, 12.686, 24.192], [-8.726, 14.411, 24.209], [-9.765, 12.339, 24.2], [-6.484, 14.58, 24.199], [-10.972, 14.237, 24.207], [-12.009, 12.166, 24.205]]}}, {"contact_face": "(0001)", "contact_strains_percent": [2.5, -3.6], "area_angstrom2": 74.6, "formula": "As32Be136In36", "electron_barrier_eV": -0.66, "hole_barrier_eV": 0.91, "interface_energy_J_per_m2": 1.46, "k_mesh": [4, 2, 1], "largest_force_eV_per_angstrom": 0.06, "relaxation_settled": true, "thickest_mixed_layer_angstrom": 0.0, "contact_atoms": 136, "contact_atoms_over_3.6_angstrom_from_the_semiconductors": 103, "structure_from_the_learned_potential": {"lattice_angstrom": [[4.319, 4.319, 0.0], [-8.638, 8.638, 0.0], [0.761, 0.819, 41.567]], "species": ["Be", "Be", "Be", "Be", "Be", "Be", "Be", "Be", "Be", "Be", "Be", "Be", "Be", "Be", "Be", "Be", "Be", "Be", "Be", "Be", "Be", "Be", "Be", "Be", "Be", "Be", "Be", "Be", "Be", "Be", "Be", "Be", "Be", "Be", "In", "In", "In", "In", "As", "As", "As", "As", "In", "In", "In", "In", "As", "As", "As", "As", "In", "In", "In", "In", "As", "As", "As", "As", "In", "In", "In", "In", "As", "As", "As", "As", "In", "In", "In", "In", "As", "As", "As", "As", "In", "In", "In", "In", "As", "As", "As", "As", "In", "In", "In", "In", "As", "As", "As", "As", "In", "In", "In", "In", "As", "As", "As", "As", "In", "In", "In", "In", "Be", "Be", "Be", "Be", "Be", "Be", "Be", "Be", "Be", "Be", "Be", "Be", "Be", "Be", "Be", "Be", "Be", "Be", "Be", "Be", "Be", "Be", "Be", "Be", "Be", "Be", "Be", "Be", "Be", "Be", "Be", "Be", "Be", "Be", "Be", "Be", "Be", "Be", "Be", "Be", "Be", "Be", "Be", "Be", "Be", "Be", "Be", "Be", "Be", "Be", "Be", "Be", "Be", "Be", "Be", "Be", "Be", "Be", "Be", "Be", "Be", "Be", "Be", "Be", "Be", "Be", "Be", "Be", "Be", "Be", "Be", "Be", "Be", "Be", "Be", "Be", "Be", "Be", "Be", "Be", "Be", "Be", "Be", "Be", "Be", "Be", "Be", "Be", "Be", "Be", "Be", "Be", "Be", "Be", "Be", "Be", "Be", "Be", "Be", "Be", "Be", "Be"], "cartesian_positions_angstrom": [[-5.268, 11.868, -15.588], [-5.024, 8.055, -15.576], [-0.214, 4.744, -15.575], [2.074, 4.977, -15.577], [1.05, 2.965, -15.574], [-7.327, 7.795, -15.574], [-0.465, 8.555, -15.568], [-1.216, 2.714, -15.569], [0.788, 6.774, -15.568], [-6.304, 9.821, -15.57], [-2.502, 4.466, -15.568], [-2.755, 8.292, -15.564], [0.044, 0.94, -15.565], [-1.482, 6.522, -15.559], [-1.735, 10.336, -15.56], [-3.781, 6.27, -15.555], [-4.024, 10.088, -15.555], [1.993, 6.273, -13.854], [2.29, 2.514, -13.852], [-2.594, 5.747, -13.805], [-6.103, 7.349, -13.796], [-2.84, 9.58, -13.767], [-1.537, 7.826, -13.754], [0.976, 4.254, -13.753], [3.295, 4.522, -13.756], [-7.406, 9.091, -13.754], [-1.278, 4.005, -13.745], [-3.587, 3.738, -13.726], [-5.098, 9.353, -13.728], [-4.854, 5.525, -13.71], [-3.832, 7.563, -13.706], [-4.079, 11.388, -13.699], [-0.281, 6.024, -13.698], [-0.018, 2.227, -13.678], [-2.163, 10.732, -11.524], [-2.077, 6.509, -11.519], [2.052, 2.096, -11.514], [-2.071, 2.208, -11.506], [2.158, 4.307, -9.991], [-6.496, 8.579, -9.963], [-2.143, 4.356, -9.949], [-2.157, 8.626, -9.931], [4.296, 4.299, -8.4], [0.022, 4.322, -8.394], [-4.34, 8.629, -8.395], [-4.304, 4.323, -8.384], [0.002, 2.15, -6.899], [0.006, 6.477, -6.887], [-4.318, 6.478, -6.883], [-4.322, 10.786, -6.889], [-6.478, 6.478, -5.344], [2.16, 2.16, -5.344], [-2.16, 2.16, -5.344], [-2.16, 6.478, -5.344], [-6.478, 8.638, -3.818], [2.16, 4.319, -3.818], [-2.16, 4.319, -3.818], [-2.16, 8.638, -3.818], [-4.319, 4.319, -2.29], [-4.319, 8.638, -2.29], [4.319, 4.319, -2.29], [0.0, 4.319, -2.29], [-4.319, 6.478, -0.764], [-4.319, 10.797, -0.764], [0.0, 2.16, -0.764], [0.0, 6.478, -0.764], [-2.16, 2.16, 0.764], [-2.16, 6.478, 0.764], [-6.478, 6.478, 0.764], [2.16, 2.16, 0.764], [-2.16, 4.319, 2.29], [-2.16, 8.638, 2.29], [-6.478, 8.638, 2.29], [2.16, 4.319, 2.29], [4.319, 4.319, 3.818], [0.0, 4.319, 3.818], [0.0, 8.638, 3.818], [-4.319, 8.638, 3.818], [0.0, 2.16, 5.344], [0.0, 6.478, 5.344], [-4.319, 6.478, 5.344], [-4.319, 10.797, 5.344], [-6.478, 6.49, 6.855], [2.157, 2.154, 6.856], [2.157, 6.478, 6.855], [-2.158, 6.492, 6.856], [-2.157, 4.325, 8.395], [2.152, 4.314, 8.399], [-2.15, 8.652, 8.403], [-6.478, 8.64, 8.415], [-4.334, 12.94, 9.902], [-4.306, 8.662, 9.906], [-4.307, 4.363, 9.903], [-0.007, 4.304, 9.903], [0.005, 6.494, 11.434], [-0.021, 2.138, 11.468], [-4.295, 6.516, 11.484], [-4.328, 10.802, 11.493], [2.13, 6.402, 13.005], [-2.109, 6.599, 13.011], [-6.463, 6.598, 13.019], [-6.516, 10.638, 13.023], [-6.55, 8.625, 15.135], [1.829, 3.793, 15.175], [-1.978, 9.134, 15.176], [-4.016, 5.068, 15.219], [-0.444, 3.556, 15.221], [-4.515, 12.7, 15.226], [-4.262, 8.888, 15.226], [0.549, 5.566, 15.225], [-0.694, 7.372, 15.239], [-2.75, 3.298, 15.24], [-1.724, 5.312, 15.244], [0.796, 1.756, 15.268], [-5.261, 6.858, 15.276], [-3.02, 7.106, 15.285], [-3.272, 10.904, 15.287], [-1.454, 1.503, 15.294], [-5.505, 10.669, 15.301], [1.753, 5.09, 17.044], [-7.634, 7.898, 17.047], [-5.346, 8.154, 17.046], [0.494, 6.869, 17.049], [-2.816, 4.589, 17.049], [0.75, 3.064, 17.05], [-3.064, 8.41, 17.051], [3.038, 3.327, 17.052], [-6.622, 9.924, 17.051], [-0.78, 8.656, 17.05], [-1.536, 2.814, 17.053], [-1.792, 6.622, 17.058], [-2.046, 10.435, 17.06], [-4.081, 6.36, 17.069], [-0.525, 4.839, 17.066], [-4.33, 10.173, 17.084], [-0.265, 1.025, 17.084], [1.82, 3.785, 18.842], [0.804, 1.754, 18.855], [-4.531, 12.676, 18.857], [0.548, 5.563, 18.849], [-0.468, 3.53, 18.852], [-1.485, 1.498, 18.851], [-0.721, 7.342, 18.85], [-1.74, 5.31, 18.848], [-2.754, 3.276, 18.848], [-1.99, 9.124, 18.841], [-3.007, 7.089, 18.854], [-4.025, 5.054, 18.853], [-3.26, 10.901, 18.858], [-4.277, 8.866, 18.858], [-5.293, 6.836, 18.855], [-5.547, 10.647, 18.856], [-6.562, 8.615, 18.835], [0.75, 3.065, 20.637], [-0.267, 1.034, 20.64], [3.036, 3.319, 20.635], [-0.522, 4.842, 20.638], [-1.538, 2.81, 20.635], [1.766, 5.096, 20.632], [-1.791, 6.62, 20.637], [-2.807, 4.587, 20.635], [0.494, 6.875, 20.636], [-3.059, 8.399, 20.636], [-4.077, 6.367, 20.64], [-0.775, 8.653, 20.637], [-4.33, 10.18, 20.642], [-5.347, 8.146, 20.635], [-2.043, 10.431, 20.638], [-6.616, 9.924, 20.634], [-7.632, 7.893, 20.635], [1.821, 3.783, 22.418], [0.805, 1.752, 22.419], [-4.53, 12.676, 22.417], [0.547, 5.561, 22.416], [-0.467, 3.528, 22.42], [-1.483, 1.496, 22.417], [-0.723, 7.339, 22.422], [-1.74, 5.306, 22.42], [-2.755, 3.273, 22.42], [-1.992, 9.119, 22.421], [-3.008, 7.085, 22.423], [-4.026, 5.052, 22.419], [-3.259, 10.898, 22.422], [-4.277, 8.865, 22.42], [-5.293, 6.833, 22.422], [-5.545, 10.644, 22.419], [-6.562, 8.612, 22.417], [0.749, 3.063, 24.212], [-0.265, 1.032, 24.2], [3.039, 3.32, 24.199], [-0.524, 4.839, 24.203], [-1.54, 2.808, 24.201], [1.764, 5.095, 24.198], [-1.794, 6.616, 24.207], [-2.811, 4.584, 24.203], [0.49, 6.871, 24.211], [-3.06, 8.395, 24.208], [-4.079, 6.363, 24.211], [-0.777, 8.648, 24.207], [-4.328, 10.178, 24.207], [-5.345, 8.144, 24.204], [-2.043, 10.429, 24.208], [-6.615, 9.924, 24.203], [-7.63, 7.89, 24.207]]}, "structure_relaxed_in_r2scan": {"lattice_angstrom": [[4.319, 4.319, 0.0], [-8.638, 8.638, 0.0], [0.772, 0.817, 41.528]], "species": ["Be", "Be", "Be", "Be", "Be", "Be", "Be", "Be", "Be", "Be", "Be", "Be", "Be", "Be", "Be", "Be", "Be", "Be", "Be", "Be", "Be", "Be", "Be", "Be", "Be", "Be", "Be", "Be", "Be", "Be", "Be", "Be", "Be", "Be", "In", "In", "In", "In", "As", "As", "As", "As", "In", "In", "In", "In", "As", "As", "As", "As", "In", "In", "In", "In", "As", "As", "As", "As", "In", "In", "In", "In", "As", "As", "As", "As", "In", "In", "In", "In", "As", "As", "As", "As", "In", "In", "In", "In", "As", "As", "As", "As", "In", "In", "In", "In", "As", "As", "As", "As", "In", "In", "In", "In", "As", "As", "As", "As", "In", "In", "In", "In", "Be", "Be", "Be", "Be", "Be", "Be", "Be", "Be", "Be", "Be", "Be", "Be", "Be", "Be", "Be", "Be", "Be", "Be", "Be", "Be", "Be", "Be", "Be", "Be", "Be", "Be", "Be", "Be", "Be", "Be", "Be", "Be", "Be", "Be", "Be", "Be", "Be", "Be", "Be", "Be", "Be", "Be", "Be", "Be", "Be", "Be", "Be", "Be", "Be", "Be", "Be", "Be", "Be", "Be", "Be", "Be", "Be", "Be", "Be", "Be", "Be", "Be", "Be", "Be", "Be", "Be", "Be", "Be", "Be", "Be", "Be", "Be", "Be", "Be", "Be", "Be", "Be", "Be", "Be", "Be", "Be", "Be", "Be", "Be", "Be", "Be", "Be", "Be", "Be", "Be", "Be", "Be", "Be", "Be", "Be", "Be", "Be", "Be", "Be", "Be", "Be", "Be"], "cartesian_positions_angstrom": [[-5.271, 11.863, -15.571], [-5.027, 8.05, -15.563], [-0.221, 4.739, -15.55], [2.07, 4.966, -15.565], [1.039, 2.96, -15.561], [-7.333, 7.787, -15.558], [-0.47, 8.553, -15.553], [-1.221, 2.711, -15.56], [0.775, 6.77, -15.556], [-6.31, 9.806, -15.559], [-2.506, 4.46, -15.56], [-2.759, 8.284, -15.555], [0.041, 0.933, -15.541], [-1.488, 6.516, -15.55], [-1.741, 10.325, -15.55], [-3.788, 6.266, -15.54], [-4.029, 10.081, -15.536], [2.0, 6.278, -13.861], [2.291, 2.52, -13.861], [-2.584, 5.748, -13.807], [-6.093, 7.358, -13.804], [-2.829, 9.58, -13.755], [-1.531, 7.842, -13.753], [0.995, 4.264, -13.729], [3.294, 4.529, -13.729], [-7.39, 9.094, -13.731], [-1.281, 4.016, -13.731], [-3.575, 3.752, -13.709], [-5.092, 9.355, -13.706], [-4.842, 5.529, -13.687], [-3.823, 7.574, -13.683], [-4.076, 11.394, -13.669], [-0.27, 6.032, -13.674], [-0.014, 2.234, -13.659], [-2.183, 10.765, -11.56], [-2.109, 6.516, -11.555], [2.108, 2.104, -11.551], [-2.104, 2.189, -11.538], [2.159, 4.304, -9.977], [-6.488, 8.597, -9.949], [-2.146, 4.35, -9.953], [-2.155, 8.639, -9.935], [4.304, 4.306, -8.408], [0.014, 4.32, -8.409], [-4.326, 8.631, -8.403], [-4.306, 4.32, -8.402], [0.0, 2.154, -6.882], [0.003, 6.478, -6.876], [-4.318, 6.476, -6.871], [-4.321, 10.79, -6.874], [-6.478, 6.478, -5.344], [2.16, 2.16, -5.344], [-2.16, 2.16, -5.344], [-2.16, 6.478, -5.344], [-6.478, 8.638, -3.818], [2.16, 4.319, -3.818], [-2.16, 4.319, -3.818], [-2.16, 8.638, -3.818], [-4.319, 4.319, -2.29], [-4.319, 8.638, -2.29], [4.319, 4.319, -2.29], [0.0, 4.319, -2.29], [-4.319, 6.478, -0.764], [-4.319, 10.797, -0.764], [0.0, 2.16, -0.764], [0.0, 6.478, -0.764], [-2.16, 2.16, 0.764], [-2.16, 6.478, 0.764], [-6.478, 6.478, 0.764], [2.16, 2.16, 0.764], [-2.16, 4.319, 2.29], [-2.16, 8.638, 2.29], [-6.478, 8.638, 2.29], [2.16, 4.319, 2.29], [4.319, 4.319, 3.818], [0.0, 4.319, 3.818], [0.0, 8.638, 3.818], [-4.319, 8.638, 3.818], [0.0, 2.16, 5.344], [0.0, 6.478, 5.344], [-4.319, 6.478, 5.344], [-4.319, 10.797, 5.344], [-6.478, 6.486, 6.877], [2.157, 2.155, 6.877], [2.158, 6.478, 6.876], [-2.158, 6.487, 6.877], [-2.161, 4.324, 8.399], [2.15, 4.316, 8.402], [-2.157, 8.648, 8.406], [-6.483, 8.639, 8.412], [-4.333, 12.941, 9.936], [-4.316, 8.657, 9.937], [-4.314, 4.351, 9.936], [-0.008, 4.309, 9.936], [-0.006, 6.49, 11.456], [-0.027, 2.141, 11.478], [-4.311, 6.51, 11.492], [-4.335, 10.799, 11.504], [2.124, 6.436, 13.064], [-2.133, 6.582, 13.068], [-6.475, 6.555, 13.076], [-6.524, 10.706, 13.076], [-6.557, 8.613, 15.137], [1.825, 3.793, 15.179], [-1.987, 9.115, 15.172], [-4.02, 5.064, 15.208], [-0.456, 3.544, 15.212], [-4.527, 12.688, 15.208], [-4.272, 8.878, 15.209], [0.537, 5.559, 15.234], [-0.695, 7.36, 15.245], [-2.761, 3.296, 15.256], [-1.729, 5.298, 15.251], [0.78, 1.746, 15.284], [-5.26, 6.846, 15.293], [-3.033, 7.099, 15.308], [-3.289, 10.893, 15.31], [-1.456, 1.491, 15.313], [-5.51, 10.655, 15.318], [1.756, 5.102, 17.057], [-7.63, 7.905, 17.042], [-5.345, 8.16, 17.046], [0.496, 6.876, 17.058], [-2.814, 4.6, 17.053], [0.752, 3.072, 17.049], [-3.059, 8.418, 17.05], [3.039, 3.336, 17.056], [-6.62, 9.936, 17.063], [-0.774, 8.665, 17.046], [-1.53, 2.825, 17.062], [-1.784, 6.633, 17.065], [-2.042, 10.443, 17.069], [-4.078, 6.367, 17.078], [-0.519, 4.847, 17.063], [-4.329, 10.181, 17.089], [-0.262, 1.035, 17.084], [1.825, 3.771, 18.837], [0.81, 1.744, 18.852], [-4.523, 12.665, 18.846], [0.553, 5.552, 18.846], [-0.459, 3.519, 18.845], [-1.476, 1.488, 18.848], [-0.712, 7.331, 18.846], [-1.731, 5.297, 18.843], [-2.75, 3.263, 18.844], [-1.984, 9.109, 18.837], [-3.002, 7.076, 18.85], [-4.019, 5.042, 18.846], [-3.254, 10.888, 18.854], [-4.27, 8.854, 18.847], [-5.284, 6.825, 18.851], [-5.538, 10.636, 18.851], [-6.558, 8.6, 18.833], [0.748, 3.068, 20.629], [-0.266, 1.036, 20.632], [3.036, 3.322, 20.627], [-0.523, 4.845, 20.63], [-1.538, 2.812, 20.627], [1.764, 5.1, 20.626], [-1.792, 6.622, 20.629], [-2.809, 4.591, 20.627], [0.493, 6.876, 20.63], [-3.061, 8.402, 20.627], [-4.078, 6.369, 20.634], [-0.776, 8.656, 20.627], [-4.331, 10.182, 20.634], [-5.347, 8.149, 20.626], [-2.043, 10.434, 20.631], [-6.617, 9.928, 20.628], [-7.634, 7.895, 20.626], [1.825, 3.78, 22.407], [0.812, 1.748, 22.412], [-4.524, 12.671, 22.407], [0.553, 5.557, 22.409], [-0.462, 3.524, 22.41], [-1.477, 1.492, 22.408], [-0.717, 7.336, 22.411], [-1.734, 5.301, 22.408], [-2.751, 3.271, 22.409], [-1.986, 9.114, 22.407], [-3.002, 7.083, 22.413], [-4.02, 5.049, 22.409], [-3.253, 10.895, 22.413], [-4.27, 8.861, 22.408], [-5.286, 6.83, 22.412], [-5.539, 10.64, 22.41], [-6.557, 8.608, 22.405], [0.749, 3.07, 24.196], [-0.263, 1.043, 24.189], [3.038, 3.328, 24.188], [-0.523, 4.851, 24.19], [-1.542, 2.817, 24.189], [1.763, 5.104, 24.187], [-1.795, 6.626, 24.193], [-2.812, 4.595, 24.19], [0.491, 6.879, 24.196], [-3.06, 8.406, 24.192], [-4.077, 6.375, 24.197], [-0.776, 8.662, 24.192], [-4.326, 10.19, 24.194], [-5.346, 8.156, 24.189], [-2.043, 10.438, 24.194], [-6.615, 9.933, 24.19], [-7.629, 7.898, 24.192]]}}, {"contact_face": "(10-10)", "contact_strains_percent": [0.5, -4.2], "area_angstrom2": 93.3, "formula": "As46Be152In43", "electron_barrier_eV": -0.5, "hole_barrier_eV": 0.75, "interface_energy_J_per_m2": 1.65, "rough_electron_barriers_at_the_semiconductors_upper_and_lower_faces_from_the_field_in_its_middle_eV": [-0.37, -0.63], "k_mesh": [4, 4, 1], "largest_force_eV_per_angstrom": 0.067, "relaxation_settled": true, "thickest_mixed_layer_angstrom": 0.0, "contact_atoms": 152, "contact_atoms_over_3.6_angstrom_from_the_semiconductors": 105, "structure_from_the_learned_potential": {"lattice_angstrom": [[4.319, 8.638, 0.0], [-8.638, 4.319, 0.0], [-1.491, 4.548, 40.087]], "species": ["Be", "Be", "Be", "Be", "Be", "Be", "Be", "Be", "Be", "Be", "Be", "Be", "Be", "Be", "Be", "Be", "Be", "Be", "Be", "Be", "Be", "Be", "Be", "Be", "Be", "Be", "Be", "Be", "Be", "Be", "Be", "Be", "Be", "Be", "Be", "Be", "Be", "Be", "Be", "Be", "Be", "Be", "Be", "As", "As", "As", "As", "As", "As", "In", "In", "In", "In", "In", "As", "As", "As", "As", "As", "In", "In", "In", "In", "In", "As", "As", "As", "As", "As", "In", "In", "In", "In", "In", "As", "As", "As", "As", "As", "In", "In", "In", "In", "In", "As", "As", "As", "As", "As", "In", "In", "In", "In", "In", "As", "As", "As", "As", "As", "In", "In", "In", "In", "In", "As", "As", "As", "As", "As", "In", "In", "In", "In", "In", "As", "As", "As", "As", "As", "In", "In", "In", "In", "In", "As", "As", "As", "As", "As", "In", "In", "In", "Be", "Be", "Be", "Be", "Be", "Be", "Be", "Be", "Be", "Be", "Be", "Be", "Be", "Be", "Be", "Be", "Be", "Be", "Be", "Be", "Be", "Be", "Be", "Be", "Be", "Be", "Be", "Be", "Be", "Be", "Be", "Be", "Be", "Be", "Be", "Be", "Be", "Be", "Be", "Be", "Be", "Be", "Be", "Be", "Be", "Be", "Be", "Be", "Be", "Be", "Be", "Be", "Be", "Be", "Be", "Be", "Be", "Be", "Be", "Be", "Be", "Be", "Be", "Be", "Be", "Be", "Be", "Be", "Be", "Be", "Be", "Be", "Be", "Be", "Be", "Be", "Be", "Be", "Be", "Be", "Be", "Be", "Be", "Be", "Be", "Be", "Be", "Be", "Be", "Be", "Be", "Be", "Be", "Be", "Be", "Be", "Be", "Be", "Be", "Be", "Be", "Be", "Be", "Be", "Be", "Be", "Be", "Be", "Be"], "cartesian_positions_angstrom": [[-2.705, 5.887, -17.528], [-1.62, 2.721, -17.528], [-7.021, 4.491, -17.513], [-5.941, 8.438, -17.514], [-4.853, 5.236, -17.505], [0.528, 3.374, -17.503], [-3.77, 9.18, -17.499], [3.764, 8.068, -17.501], [1.624, 7.368, -17.473], [-1.629, 9.879, -17.474], [-0.539, 6.662, -17.458], [-3.785, 1.949, -17.46], [-3.244, 7.515, -16.301], [-1.089, 1.094, -16.299], [-0.038, 5.002, -16.262], [-4.299, 3.605, -16.263], [-4.327, 10.781, -16.229], [-2.203, 11.488, -16.164], [-5.423, 6.827, -16.169], [2.187, 5.755, -16.162], [-7.548, 6.099, -16.167], [1.042, 8.963, -16.148], [-1.056, 8.282, -16.14], [-2.169, 4.302, -16.117], [-8.106, 4.141, -15.574], [-4.862, 8.783, -15.567], [1.61, 3.797, -15.547], [-5.94, 4.81, -15.547], [-1.644, 6.291, -15.532], [-2.686, 2.313, -15.53], [-0.524, 3.044, -15.437], [-3.807, 5.569, -15.435], [-0.526, 10.314, -15.4], [2.719, 7.798, -15.396], [0.517, 6.933, -15.399], [-2.732, 9.452, -15.394], [-0.706, 1.243, -14.291], [-3.59, 7.372, -14.289], [-3.177, 11.191, -14.228], [-5.474, 10.379, -14.227], [-0.073, 4.888, -14.178], [-4.224, 3.726, -14.181], [0.018, 8.628, -14.126], [3.79, 7.976, -13.241], [-3.798, 9.275, -13.237], [-4.231, 5.673, -13.045], [-0.083, 2.937, -13.043], [-0.05, 6.732, -12.995], [0.059, 10.52, -12.994], [-6.477, 6.464, -11.734], [-2.205, 6.384, -11.406], [-2.113, 2.231, -11.399], [-2.077, 10.636, -11.391], [2.078, 6.61, -11.382], [-6.545, 4.312, -10.083], [-6.408, 8.617, -10.079], [-2.154, 8.531, -9.847], [2.157, 8.719, -9.844], [-2.157, 4.309, -9.815], [-4.41, 4.331, -8.428], [0.093, 4.296, -8.426], [-4.352, 8.633, -8.39], [-8.601, 4.312, -8.391], [-0.001, 8.633, -8.314], [-0.02, 10.829, -6.879], [-4.342, 6.472, -6.889], [-4.318, 10.791, -6.885], [0.025, 2.154, -6.889], [0.021, 6.436, -6.878], [2.16, 6.478, -5.344], [-2.16, 2.16, -5.344], [-2.16, 6.478, -5.344], [-2.16, 10.797, -5.344], [-6.478, 6.478, -5.344], [2.16, 8.638, -3.818], [-2.16, 4.319, -3.818], [-2.16, 8.638, -3.818], [-6.478, 4.319, -3.818], [2.16, 4.319, -3.818], [-4.319, 8.638, -2.29], [0.0, 0.0, -2.29], [0.0, 4.319, -2.29], [0.0, 8.638, -2.29], [-4.319, 4.319, -2.29], [-4.319, 10.797, -0.764], [0.0, 2.16, -0.764], [0.0, 6.478, -0.764], [-4.319, 2.16, -0.764], [-4.319, 6.478, -0.764], [-2.16, 6.478, 0.764], [-2.16, 10.797, 0.764], [-6.478, 6.478, 0.764], [2.16, 6.478, 0.764], [-2.16, 2.16, 0.764], [-2.16, 8.638, 2.29], [-6.478, 4.319, 2.29], [2.16, 4.319, 2.29], [2.16, 8.638, 2.29], [-2.16, 4.319, 2.29], [0.0, 4.319, 3.818], [0.0, 8.638, 3.818], [-4.319, 4.319, 3.818], [-4.319, 8.638, 3.818], [4.319, 8.638, 3.818], [0.0, 6.478, 5.344], [-4.319, 2.16, 5.344], [-4.319, 6.478, 5.344], [-4.319, 10.797, 5.344], [0.0, 2.16, 5.344], [-6.482, 6.463, 6.883], [2.143, 6.473, 6.849], [-2.167, 2.145, 6.84], [-2.146, 6.475, 6.851], [-2.149, 10.858, 6.872], [-2.004, 8.657, 8.349], [-2.073, 4.297, 8.367], [2.015, 8.628, 8.38], [2.027, 4.334, 8.395], [-6.458, 4.333, 8.495], [-4.283, 8.664, 9.569], [-0.155, 0.156, 9.82], [-4.166, 4.209, 9.925], [-0.065, 4.384, 10.108], [-0.012, 8.613, 10.131], [-4.403, 10.834, 11.116], [-4.121, 6.543, 11.155], [-0.299, 2.208, 11.572], [-3.911, 2.066, 11.701], [-0.479, 6.533, 11.84], [-6.439, 6.099, 12.245], [2.18, 5.291, 12.31], [-2.136, 11.264, 12.336], [-2.736, 7.138, 12.734], [-2.643, 2.023, 13.85], [-0.411, 2.708, 13.863], [0.67, 6.707, 13.938], [-0.425, 9.964, 13.965], [-1.452, 5.932, 13.989], [-3.615, 5.287, 14.073], [-2.593, 9.186, 14.123], [2.839, 7.414, 14.124], [-5.844, 4.49, 14.154], [-4.684, 8.464, 14.159], [-6.846, 7.827, 14.17], [-3.632, 12.469, 14.21], [-0.97, 0.749, 14.699], [-0.929, 7.983, 14.703], [-2.027, 3.984, 14.701], [1.204, 8.673, 14.706], [0.109, 4.678, 14.749], [-4.163, 3.315, 14.759], [-5.28, 6.504, 14.772], [-4.196, 10.457, 14.781], [-7.447, 5.797, 14.782], [-3.074, 7.218, 14.807], [2.294, 5.462, 14.821], [-2.03, 11.174, 14.847], [0.657, 10.298, 15.968], [-0.406, 6.336, 15.972], [-1.497, 2.368, 15.972], [0.653, 3.083, 16.044], [-4.723, 4.903, 16.072], [-1.489, 9.56, 16.075], [-4.744, 12.078, 16.077], [-5.799, 8.132, 16.081], [1.73, 7.064, 16.081], [-6.879, 4.188, 16.095], [-2.555, 5.592, 16.093], [-3.633, 8.872, 16.105], [2.279, 9.038, 16.674], [-3.103, 3.629, 16.69], [-2.008, 7.594, 16.7], [-4.171, 6.871, 16.705], [-0.949, 4.341, 16.694], [0.102, 1.107, 16.702], [1.188, 5.062, 16.702], [-6.357, 6.164, 16.715], [0.139, 8.326, 16.705], [-5.246, 2.921, 16.719], [-3.102, 10.842, 16.726], [-5.283, 10.119, 16.726], [-0.414, 2.73, 18.021], [-3.653, 5.25, 18.047], [-2.575, 2.012, 18.01], [2.828, 7.422, 18.043], [-5.814, 4.535, 18.039], [-0.409, 9.935, 18.027], [0.66, 6.693, 18.013], [-6.887, 7.776, 18.047], [-3.653, 12.454, 18.053], [-2.571, 9.212, 18.044], [-1.485, 5.968, 18.019], [-4.733, 8.488, 18.045], [-2.029, 3.99, 18.654], [-5.272, 6.511, 18.68], [-4.188, 3.274, 18.676], [1.201, 8.675, 18.662], [-7.433, 5.795, 18.673], [-2.024, 11.196, 18.684], [-0.944, 7.956, 18.663], [0.128, 4.708, 18.672], [-0.952, 0.761, 18.663], [-4.192, 10.472, 18.671], [-3.103, 7.232, 18.665], [2.284, 5.438, 18.664], [-1.494, 2.373, 19.98], [-4.739, 4.889, 19.997], [0.666, 10.295, 19.99], [1.74, 7.053, 19.985], [-6.887, 4.18, 19.999], [-1.494, 9.569, 19.98], [-0.412, 6.333, 19.976], [0.664, 3.088, 19.993], [-4.734, 12.092, 19.98], [-3.651, 8.852, 20.0], [-2.572, 5.611, 19.977], [-5.811, 8.134, 19.98], [-3.112, 3.636, 20.626], [-6.347, 6.16, 20.644], [-5.274, 2.908, 20.645], [0.129, 8.315, 20.618], [0.126, 1.112, 20.63], [-3.107, 10.836, 20.615], [-2.029, 7.593, 20.619], [-0.947, 4.351, 20.608], [2.281, 9.036, 20.604], [-5.274, 10.113, 20.621], [-4.194, 6.869, 20.612], [1.203, 5.071, 20.616], [-2.578, 2.012, 21.93], [-5.814, 4.533, 21.958], [-0.414, 9.924, 21.978], [0.663, 6.692, 21.935], [-3.648, 12.444, 21.956], [-2.56, 9.224, 21.936], [-1.5, 5.963, 21.925], [-0.414, 2.734, 21.932], [2.826, 7.422, 21.924], [-4.75, 8.478, 21.936], [-3.662, 5.258, 21.954], [-6.898, 7.779, 21.977]]}, "structure_relaxed_in_r2scan": {"lattice_angstrom": [[4.319, 8.638, 0.0], [-8.638, 4.319, 0.0], [-1.459, 4.576, 40.064]], "species": ["Be", "Be", "Be", "Be", "Be", "Be", "Be", "Be", "Be", "Be", "Be", "Be", "Be", "Be", "Be", "Be", "Be", "Be", "Be", "Be", "Be", "Be", "Be", "Be", "Be", "Be", "Be", "Be", "Be", "Be", "Be", "Be", "Be", "Be", "Be", "Be", "Be", "Be", "Be", "Be", "Be", "Be", "Be", "As", "As", "As", "As", "As", "As", "In", "In", "In", "In", "In", "As", "As", "As", "As", "As", "In", "In", "In", "In", "In", "As", "As", "As", "As", "As", "In", "In", "In", "In", "In", "As", "As", "As", "As", "As", "In", "In", "In", "In", "In", "As", "As", "As", "As", "As", "In", "In", "In", "In", "In", "As", "As", "As", "As", "As", "In", "In", "In", "In", "In", "As", "As", "As", "As", "As", "In", "In", "In", "In", "In", "As", "As", "As", "As", "As", "In", "In", "In", "In", "In", "As", "As", "As", "As", "As", "In", "In", "In", "Be", "Be", "Be", "Be", "Be", "Be", "Be", "Be", "Be", "Be", "Be", "Be", "Be", "Be", "Be", "Be", "Be", "Be", "Be", "Be", "Be", "Be", "Be", "Be", "Be", "Be", "Be", "Be", "Be", "Be", "Be", "Be", "Be", "Be", "Be", "Be", "Be", "Be", "Be", "Be", "Be", "Be", "Be", "Be", "Be", "Be", "Be", "Be", "Be", "Be", "Be", "Be", "Be", "Be", "Be", "Be", "Be", "Be", "Be", "Be", "Be", "Be", "Be", "Be", "Be", "Be", "Be", "Be", "Be", "Be", "Be", "Be", "Be", "Be", "Be", "Be", "Be", "Be", "Be", "Be", "Be", "Be", "Be", "Be", "Be", "Be", "Be", "Be", "Be", "Be", "Be", "Be", "Be", "Be", "Be", "Be", "Be", "Be", "Be", "Be", "Be", "Be", "Be", "Be", "Be", "Be", "Be", "Be", "Be"], "cartesian_positions_angstrom": [[-2.724, 5.882, -17.484], [-1.646, 2.709, -17.487], [-7.048, 4.475, -17.469], [-5.942, 8.442, -17.46], [-4.87, 5.225, -17.483], [0.501, 3.364, -17.477], [-3.799, 9.169, -17.472], [3.747, 8.058, -17.464], [1.599, 7.348, -17.42], [-1.65, 9.872, -17.424], [-0.574, 6.647, -17.432], [-3.793, 1.944, -17.426], [-3.266, 7.516, -16.289], [-1.096, 1.081, -16.278], [-0.042, 4.997, -16.242], [-4.316, 3.605, -16.245], [-4.338, 10.772, -16.198], [-2.212, 11.484, -16.092], [-5.438, 6.814, -16.136], [2.174, 5.745, -16.064], [-7.57, 6.09, -16.125], [1.029, 8.953, -16.119], [-1.068, 8.274, -16.108], [-2.186, 4.294, -16.055], [-8.125, 4.133, -15.527], [-4.871, 8.764, -15.511], [1.588, 3.769, -15.556], [-5.948, 4.818, -15.544], [-1.671, 6.294, -15.522], [-2.692, 2.294, -15.499], [-0.55, 3.033, -15.458], [-3.812, 5.575, -15.46], [-0.535, 10.302, -15.401], [2.697, 7.803, -15.408], [0.495, 6.93, -15.394], [-2.75, 9.43, -15.408], [-0.721, 1.247, -14.308], [-3.542, 7.37, -14.312], [-3.206, 11.152, -14.173], [-5.395, 10.422, -14.19], [-0.112, 4.898, -14.2], [-4.17, 3.731, -14.201], [0.03, 8.628, -14.126], [3.832, 8.035, -13.219], [-3.83, 9.207, -13.215], [-4.246, 5.675, -13.07], [-0.043, 2.948, -13.072], [-0.083, 6.736, -13.005], [0.13, 10.524, -13.02], [-6.461, 6.48, -11.743], [-2.226, 6.417, -11.421], [-2.062, 2.227, -11.416], [-2.105, 10.761, -11.522], [2.11, 6.545, -11.475], [-6.523, 4.357, -10.055], [-6.408, 8.607, -10.055], [-2.15, 8.619, -9.92], [2.172, 8.68, -9.894], [-2.152, 4.323, -9.828], [-4.394, 4.345, -8.422], [0.091, 4.298, -8.425], [-4.318, 8.647, -8.414], [-8.607, 4.314, -8.406], [0.001, 8.642, -8.374], [-0.013, 10.822, -6.882], [-4.33, 6.491, -6.879], [-4.317, 10.797, -6.878], [0.016, 2.153, -6.878], [0.015, 6.459, -6.884], [2.16, 6.478, -5.344], [-2.16, 2.16, -5.344], [-2.16, 6.478, -5.344], [-2.16, 10.797, -5.344], [-6.478, 6.478, -5.344], [2.16, 8.638, -3.818], [-2.16, 4.319, -3.818], [-2.16, 8.638, -3.818], [-6.478, 4.319, -3.818], [2.16, 4.319, -3.818], [-4.319, 8.638, -2.29], [0.0, 0.0, -2.29], [0.0, 4.319, -2.29], [0.0, 8.638, -2.29], [-4.319, 4.319, -2.29], [-4.319, 10.797, -0.764], [0.0, 2.16, -0.764], [0.0, 6.478, -0.764], [-4.319, 2.16, -0.764], [-4.319, 6.478, -0.764], [-2.16, 6.478, 0.764], [-2.16, 10.797, 0.764], [-6.478, 6.478, 0.764], [2.16, 6.478, 0.764], [-2.16, 2.16, 0.764], [-2.16, 8.638, 2.29], [-6.478, 4.319, 2.29], [2.16, 4.319, 2.29], [2.16, 8.638, 2.29], [-2.16, 4.319, 2.29], [0.0, 4.319, 3.818], [0.0, 8.638, 3.818], [-4.319, 4.319, 3.818], [-4.319, 8.638, 3.818], [4.319, 8.638, 3.818], [0.0, 6.478, 5.344], [-4.319, 2.16, 5.344], [-4.319, 6.478, 5.344], [-4.319, 10.797, 5.344], [0.0, 2.16, 5.344], [-6.482, 6.418, 6.889], [2.148, 6.467, 6.857], [-2.167, 2.128, 6.854], [-2.146, 6.444, 6.856], [-2.149, 10.832, 6.891], [-1.966, 8.615, 8.328], [-2.095, 4.275, 8.363], [1.997, 8.615, 8.372], [2.026, 4.3, 8.347], [-6.45, 4.301, 8.512], [-4.272, 8.554, 9.498], [-0.166, 0.107, 9.821], [-4.159, 4.128, 9.984], [-0.049, 4.274, 10.066], [-0.006, 8.529, 10.183], [-4.355, 10.718, 10.982], [-4.15, 6.494, 11.128], [-0.337, 2.144, 11.55], [-3.954, 2.013, 11.722], [-0.247, 6.372, 11.79], [-6.475, 6.103, 12.28], [2.313, 5.415, 12.414], [-2.206, 11.217, 12.391], [-3.236, 7.207, 12.94], [-2.652, 2.043, 13.945], [-0.407, 2.729, 13.902], [0.665, 6.752, 14.019], [-0.435, 9.948, 14.023], [-1.465, 5.971, 13.915], [-3.627, 5.261, 14.14], [-2.618, 9.164, 14.166], [2.834, 7.468, 14.225], [-5.844, 4.498, 14.185], [-4.68, 8.499, 14.216], [-6.834, 7.864, 14.186], [-3.644, 12.508, 14.233], [-0.968, 0.78, 14.746], [-0.938, 7.99, 14.753], [-2.02, 4.011, 14.716], [1.191, 8.698, 14.752], [0.102, 4.704, 14.756], [-4.19, 3.313, 14.802], [-5.243, 6.524, 14.754], [-4.188, 10.499, 14.789], [-7.444, 5.82, 14.802], [-3.066, 7.21, 14.882], [2.299, 5.494, 14.855], [-2.047, 11.188, 14.859], [0.657, 10.313, 15.999], [-0.432, 6.342, 15.978], [-1.486, 2.396, 15.98], [0.669, 3.11, 16.047], [-4.72, 4.918, 16.096], [-1.495, 9.572, 16.089], [-4.732, 12.115, 16.114], [-5.793, 8.146, 16.09], [1.716, 7.092, 16.102], [-6.876, 4.208, 16.102], [-2.557, 5.594, 16.125], [-3.633, 8.891, 16.128], [2.277, 9.062, 16.671], [-3.105, 3.638, 16.681], [-2.003, 7.604, 16.713], [-4.175, 6.877, 16.718], [-0.943, 4.355, 16.692], [0.112, 1.14, 16.702], [1.181, 5.086, 16.69], [-6.351, 6.177, 16.713], [0.122, 8.334, 16.711], [-5.246, 2.934, 16.723], [-3.106, 10.861, 16.73], [-5.282, 10.15, 16.715], [-0.401, 2.751, 18.03], [-3.651, 5.263, 18.056], [-2.57, 2.032, 18.011], [2.832, 7.442, 18.05], [-5.809, 4.552, 18.053], [-0.41, 9.949, 18.04], [0.664, 6.712, 18.031], [-6.878, 7.792, 18.035], [-3.641, 12.477, 18.056], [-2.572, 9.229, 18.046], [-1.482, 5.983, 18.029], [-4.725, 8.511, 18.046], [-2.025, 4.005, 18.657], [-5.269, 6.528, 18.697], [-4.185, 3.285, 18.691], [1.209, 8.696, 18.674], [-7.428, 5.817, 18.692], [-2.026, 11.207, 18.698], [-0.95, 7.969, 18.684], [0.136, 4.725, 18.679], [-0.95, 0.779, 18.658], [-4.185, 10.496, 18.677], [-3.102, 7.243, 18.668], [2.288, 5.457, 18.67], [-1.49, 2.39, 19.981], [-4.724, 4.908, 20.012], [0.674, 10.312, 20.006], [1.754, 7.074, 19.996], [-6.878, 4.196, 20.006], [-1.486, 9.589, 20.001], [-0.406, 6.348, 19.994], [0.677, 3.11, 20.006], [-4.729, 12.113, 19.991], [-3.642, 8.871, 19.982], [-2.567, 5.627, 19.992], [-5.807, 8.153, 19.986], [-3.106, 3.648, 20.648], [-6.34, 6.177, 20.666], [-5.264, 2.925, 20.667], [0.134, 8.332, 20.628], [0.135, 1.134, 20.644], [-3.103, 10.849, 20.643], [-2.028, 7.61, 20.641], [-0.946, 4.365, 20.62], [2.285, 9.054, 20.632], [-5.261, 10.128, 20.635], [-4.189, 6.894, 20.636], [1.211, 5.09, 20.638], [-2.555, 2.035, 21.954], [-5.801, 4.552, 21.988], [-0.396, 9.939, 21.998], [0.678, 6.716, 21.972], [-3.636, 12.468, 21.982], [-2.553, 9.24, 21.958], [-1.488, 5.979, 21.941], [-0.41, 2.751, 21.955], [2.841, 7.444, 21.937], [-4.732, 8.504, 21.952], [-3.647, 5.27, 21.974], [-6.884, 7.8, 21.996]]}}], "notes_on_the_results": {"notes": ["at electron barriers under 0.11 eV the Fermi level is inside r²SCAN's own conduction band, whose electrons may hold the barrier up", "the search could add or remove atoms at the chemical potentials given, as if from a reservoir, and the interface energy includes what that gained; had the two crystals been their only source, with pure elements left over, the same cells would give 1.64 J/m², or less if those elements reacted in turn"]}, "run_times": ["structure search with the learned potential PET-MAD, 5 runs (188 to 302 atoms): 1,263 to 2,519 s each on 16 vCPUs (AMD EPYC).", "r²SCAN relaxation in our DFT code, 3 runs (204 to 253 atoms): 228 to 702 s each on 16 vCPUs (AMD EPYC, Intel Xeon).", "r²SCAN single point in our DFT code (253 atoms): 320 s on 60 vCPUs (AMD EPYC).", "r²SCAN relaxation in our DFT code (302 atoms): 209 s on 60 vCPUs (Intel Xeon).", "r²SCAN single point in our DFT code, 2 runs (241 to 302 atoms): 162 to 227 s each on 60 vCPUs (AMD EPYC, Intel Xeon).", "r²SCAN single point in our DFT code (204 atoms): 160 s on 16 vCPUs (Intel Xeon)."]}